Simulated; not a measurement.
{"series": "The resistance that O adds to conductors' grain boundaries", "what_changes": "the conductor and its boundary, and with them the coverage, which is the calculated one nearest 3 guests per nm²", "about": "These values are gathered from the members' own records, and the series may have further members that aren't given here. A pair of members is compared in the methods that have both. The methods disagree on it if two put it in opposite orders, each by more than any stated margin, and it's otherwise too close to tell if one is within that margin. Signs are counted likewise. A percentage is null where the mean size is within the margin. Agreement between methods doesn't show that they're right.", "quantities": [{"quantity": "the added specific resistance, in fΩ m²", "methods_and_checks": [{"for": ["O at the Σ11 (113)[1-10] symmetric tilt boundary of Cu (fcc), 3.14 per nm²", "O at the Σ11 (332)[1-10] symmetric tilt boundary of Cu (fcc), 3.34 per nm²", "O at the Σ13 (320)[001] symmetric tilt boundary of Cu (fcc), 4.34 per nm²", "O at the Σ13 (431)[-111] symmetric tilt boundary of Cu (fcc), 3.07 per nm²", "O at the Σ13 (510)[001] symmetric tilt boundary of Cu (fcc), 3.07 per nm²", "O at the Σ17 (410)[001] symmetric tilt boundary of Cu (fcc), 3.79 per nm²", "O at the Σ19 (331)[1-10] symmetric tilt boundary of Cu (fcc), 3.59 per nm²", "O at the Σ27 (115)[1-10] symmetric tilt boundary of Cu (fcc), 3.01 per nm²", "O at the Σ3 (111)[1-10] symmetric tilt boundary of Cu (fcc), 3.01 per nm²", "O at the Σ3 (112)[1-10] symmetric tilt boundary of Cu (fcc), 1.6 per nm²", "O at the Σ5 (001) twist boundary of Cu (fcc), 1.56 per nm²", "O at the Σ5 (210)[001] symmetric tilt boundary of Cu (fcc), 3.5 per nm²", "O at the Σ5 (310)[001] symmetric tilt boundary of Cu (fcc), 2.47 per nm²", "O at the Σ7 (111) twist boundary of Cu (fcc), 2.58 per nm²", "O at the Σ7 (321)[-111] symmetric tilt boundary of Cu (fcc), 4.18 per nm²", "O at the Σ9 (111)/(-1-15)[1-10] asymmetric tilt boundary of Cu (fcc), 3.01 per nm²", "O at the Σ9 (114)[1-10] symmetric tilt boundary of Cu (fcc), 3.69 per nm²", "O at the Σ9 (221)[1-10] symmetric tilt boundary of Cu (fcc), 2.61 per nm²", "O as an interstitial at the (011) twin boundary of NiSi (MnP type), 1.51 per nm²", "O as an interstitial at the (011) twin boundary of TiSi2 (C54), 3.53 per nm²", "O as an interstitial at the (101) twin boundary of NiSi (MnP type), 0.99 per nm²", "O as an interstitial at the (101) twin boundary of TiSi2 (C54), 2.49 per nm²", "O as an interstitial at the (101)[010] symmetric tilt boundary of CuAl2 (θ phase), 4.34 per nm²", "O as an interstitial at the (110) twin boundary of NiSi (MnP type), 1.47 per nm²", "O as an interstitial at the (111) twin boundary of NiSi (MnP type), 2.63 per nm²", "O as an interstitial at the (112)[1-10] symmetric tilt boundary of CuAl2 (θ phase), 1.21 per nm²", "O as an interstitial at the (112)[1-10] symmetric tilt boundary of MoSi2 (C11b), 1.22 per nm²", "O as an interstitial at the (113) twin boundary of TiSi2 (C54), 2.79 per nm²", "O as an interstitial at the (131) twin boundary of TiSi2 (C54), 2.74 per nm²", "O as an interstitial at the (211) twin boundary of CuAl2 (θ phase), 2.71 per nm²", "O as an interstitial at the Σ11 (113)[1-10] symmetric tilt boundary of Al3Sc (L12), 1.81 per nm²", "O as an interstitial at the Σ3 (111)[1-10] symmetric tilt boundary of NiAl (CsCl type), 3.52 per nm²", "O as an interstitial at the Σ3 (111)[1-10] symmetric tilt boundary of RuAl (CsCl type), 3.24 per nm²", "O as an interstitial at the Σ3 (112)[1-10] symmetric tilt boundary of Al3Sc (L12), 1.22 per nm²", "O as an interstitial at the Σ3 (112)[1-10] symmetric tilt boundary of CoSi2 (fluorite), 0.96 per nm²", "O as an interstitial at the Σ3 (112)[1-10] symmetric tilt boundary of NiAl (CsCl type), 2.49 per nm²", "O as an interstitial at the Σ3 (112)[1-10] symmetric tilt boundary of RuAl (CsCl type), 2.29 per nm²", "O as an interstitial at the Σ5 (210)[001] symmetric tilt boundary of Al3Sc (L12), 2.68 per nm²", "O as an interstitial at the Σ5 (210)[001] symmetric tilt boundary of NiAl (CsCl type), 2.73 per nm²", "O as an interstitial at the Σ5 (210)[001] symmetric tilt boundary of RuAl (CsCl type), 2.51 per nm²", "O as an interstitial at the Σ5 (310)[001] symmetric tilt boundary of Al3Sc (L12), 1.89 per nm²", "O as an interstitial at the Σ5 (310)[001] symmetric tilt boundary of CoSi2 (fluorite), 1.12 per nm²", "O as an interstitial at the Σ5 (310)[001] symmetric tilt boundary of CuAl2 (θ phase), 2.2 per nm²", "O as an interstitial at the Σ5 (310)[001] symmetric tilt boundary of NiAl (CsCl type), 3.86 per nm²", "O as an interstitial at the Σ5 (310)[001] symmetric tilt boundary of RuAl (CsCl type), 3.55 per nm²", "O as an interstitial at the Σ7 (321)[-111] symmetric tilt boundary of NiAl (CsCl type), 3.26 per nm²", "O as an interstitial at the Σ7 (321)[-111] symmetric tilt boundary of RuAl (CsCl type), 3.0 per nm²", "O as an interstitial at the Σ9 (221)[1-10] symmetric tilt boundary of CoSi2 (fluorite), 0.79 per nm²", "O as an interstitial at the Σ9 (221)[1-10] symmetric tilt boundary of NiAl (CsCl type), 4.06 per nm²", "O as an interstitial at the Σ9 (221)[1-10] symmetric tilt boundary of RuAl (CsCl type), 3.75 per nm²", "O at the (10-11)[1-210] symmetric tilt boundary of Ru (hcp), 2.53 per nm²", "O at the (10-12)[1-210] symmetric tilt boundary of Ru (hcp), 2.92 per nm²", "O at the (10-13)[1-210] symmetric tilt boundary of Ru (hcp), 2.25 per nm²", "O at the (11-21)[1-100] symmetric tilt boundary of Ru (hcp), 2.39 per nm²", "O at the (11-22)[1-100] symmetric tilt boundary of Ru (hcp), 4.23 per nm²", "O at the (11-23)[1-100] symmetric tilt boundary of Ru (hcp), 3.63 per nm²", "O at the (11-24)[1-100] symmetric tilt boundary of Ru (hcp), 3.1 per nm²", "O at the (20-21)[1-210] symmetric tilt boundary of Ru (hcp), 4.18 per nm²", "O at the (21-31) twin boundary of Ru (hcp), 3.21 per nm²", "O at the Σ11 (113)[1-10] symmetric tilt boundary of Al (fcc), 2.52 per nm²", "O at the Σ11 (113)[1-10] symmetric tilt boundary of Mo (bcc), 3.04 per nm²", "O at the Σ11 (113)[1-10] symmetric tilt boundary of Rh (fcc), 2.78 per nm²", "O at the Σ11 (332)[1-10] symmetric tilt boundary of Mo (bcc), 4.3 per nm²", "O at the Σ13 (431)[-111] symmetric tilt boundary of Mo (bcc), 3.95 per nm²", "O at the Σ13 (510)[001] symmetric tilt boundary of Mo (bcc), 3.95 per nm²", "O at the Σ17 (530)[001] symmetric tilt boundary of Mo (bcc), 3.46 per nm²", "O at the Σ19 (116)[1-10] symmetric tilt boundary of Mo (bcc), 3.27 per nm²", "O at the Σ3 (110) twist boundary of Mo (bcc), 2.37 per nm²", "O at the Σ3 (111)[1-10] symmetric tilt boundary of Al (fcc), 2.89 per nm²", "O at the Σ3 (111)[1-10] symmetric tilt boundary of Mo (bcc), 2.91 per nm²", "O at the Σ3 (111)[1-10] symmetric tilt boundary of Rh (fcc), 3.2 per nm²", "O at the Σ3 (112)[1-10] symmetric tilt boundary of Al (fcc), 2.56 per nm²", "O at the Σ3 (112)[1-10] symmetric tilt boundary of Mo (bcc), 2.74 per nm²", "O at the Σ3 (112)[1-10] symmetric tilt boundary of Rh (fcc), 2.83 per nm²", "O at the Σ5 (001) twist boundary of Al (fcc), 2.51 per nm²", "O at the Σ5 (001) twist boundary of Mo (bcc), 2.01 per nm²", "O at the Σ5 (001) twist boundary of Rh (fcc), 2.77 per nm²", "O at the Σ5 (210)[001] symmetric tilt boundary of Al (fcc), 2.8 per nm²", "O at the Σ5 (210)[001] symmetric tilt boundary of Mo (bcc), 1.13 per nm²", "O at the Σ5 (210)[001] symmetric tilt boundary of Rh (fcc), 3.1 per nm²", "O at the Σ5 (310)[001] symmetric tilt boundary of Al (fcc), 3.96 per nm²", "O at the Σ5 (310)[001] symmetric tilt boundary of Ir (fcc), 1.07 per nm²", "O at the Σ5 (310)[001] symmetric tilt boundary of Mo (bcc), 3.19 per nm²", "O at the Σ5 (310)[001] symmetric tilt boundary of Rh (fcc), 4.38 per nm²", "O at the Σ7 (0001) twist boundary of Ru (hcp), 2.26 per nm²", "O at the Σ7 (21-30)[0001] symmetric tilt boundary of Ru (hcp), 3.28 per nm²", "O at the Σ7 (321)[-111] symmetric tilt boundary of Mo (bcc), 2.69 per nm²", "O at the Σ7 (321)[-111] symmetric tilt boundary of Rh (fcc), 3.7 per nm²", "O at the Σ9 (114)[1-10] symmetric tilt boundary of Mo (bcc), 2.37 per nm²", "O at the Σ9 (114)[1-10] symmetric tilt boundary of Rh (fcc), 3.26 per nm²", "O at the Σ9 (221)[1-10] symmetric tilt boundary of Mo (bcc), 3.36 per nm²", "O at the Σ9 (221)[1-10] symmetric tilt boundary of Rh (fcc), 2.31 per nm²"], "about": "Landauer transmission from plane-wave DFT, in r²SCAN, PBEsol and LAK (the meta-GGA of Lebeda, Aschebrock and Kümmel), across one flat, ordered boundary that r²SCAN relaxed from potentials' proposals. The resistance leaves out the perfect crystals' ballistic one. We found no usable measurement of what a known amount of an impurity adds to a boundary's resistance. On elemental metals' clean boundaries this method missed its lab check, as in earlier studies, since real polycrystals resisted up to several times as much. The guests are an ordered array, relaxed from the lowest site that a dilute search found."}, {"for": ["O at the Σ11 (113)[1-10] symmetric tilt boundary of Ir (fcc), 2.72 per nm²", "O at the Σ13 (510)[001] symmetric tilt boundary of W (bcc), 3.91 per nm²", "O at the Σ17 (530)[001] symmetric tilt boundary of W (bcc), 3.42 per nm²", "O at the Σ19 (116)[1-10] symmetric tilt boundary of W (bcc), 3.23 per nm²", "O at the Σ3 (111)[1-10] symmetric tilt boundary of Ir (fcc), 3.12 per nm²", "O at the Σ3 (111)[1-10] symmetric tilt boundary of W (bcc), 2.87 per nm²", "O at the Σ3 (112)[1-10] symmetric tilt boundary of Ir (fcc), 2.76 per nm²", "O at the Σ3 (112)[1-10] symmetric tilt boundary of W (bcc), 2.71 per nm²", "O at the Σ5 (001) twist boundary of Ir (fcc), 2.71 per nm²", "O at the Σ5 (210)[001] symmetric tilt boundary of Ir (fcc), 3.03 per nm²", "O at the Σ5 (210)[001] symmetric tilt boundary of W (bcc), 1.11 per nm²", "O at the Σ5 (310)[001] symmetric tilt boundary of W (bcc), 3.15 per nm²", "O at the Σ7 (321)[-111] symmetric tilt boundary of Ir (fcc), 3.62 per nm²", "O at the Σ7 (321)[-111] symmetric tilt boundary of W (bcc), 2.66 per nm²", "O at the Σ9 (114)[1-10] symmetric tilt boundary of Ir (fcc), 3.19 per nm²", "O at the Σ9 (114)[1-10] symmetric tilt boundary of W (bcc), 2.35 per nm²", "O at the Σ9 (221)[1-10] symmetric tilt boundary of Ir (fcc), 2.25 per nm²", "O at the Σ9 (221)[1-10] symmetric tilt boundary of W (bcc), 1.11 per nm²"], "about": "Landauer transmission from plane-wave DFT, in r²SCAN, PBEsol, LAK (the meta-GGA of Lebeda, Aschebrock and Kümmel) and PBEsol+SOC (with spin–orbit coupling), across one flat, ordered boundary that r²SCAN relaxed from potentials' proposals. The resistance leaves out the perfect crystals' ballistic one. We found no usable measurement of what a known amount of an impurity adds to a boundary's resistance. On elemental metals' clean boundaries this method missed its lab check, as in earlier studies, since real polycrystals resisted up to several times as much. The guests are an ordered array, relaxed from the lowest site that a dilute search found."}], "members": [{"member": "O at the Σ11 (113)[1-10] symmetric tilt boundary of Cu (fcc), 3.14 per nm²", "note": "The clean boundary has 0.065 fΩ m² in r²SCAN. In r²SCAN and PBEsol and LAK this cell or the clean one lacks the second, refined self-consistent run, so their difference is less sure.", "r²SCAN": 0.298, "PBEsol": 0.292, "LAK": 0.297}, {"member": "O at the Σ11 (332)[1-10] symmetric tilt boundary of Cu (fcc), 3.34 per nm²", "note": "The clean boundary has 0.183 fΩ m² in r²SCAN. In r²SCAN and PBEsol and LAK this cell or the clean one lacks the second, refined self-consistent run, so their difference is less sure.", "r²SCAN": 0.29, "PBEsol": 0.284, "LAK": 0.293}, {"member": "O at the Σ13 (320)[001] symmetric tilt boundary of Cu (fcc), 4.34 per nm²", "note": "The clean boundary has 0.117 fΩ m² in r²SCAN. From its start at the searched site the grains slid by 0.4 Å, and neighbours' distances changed by up to 0.8 Å. So the boundary has changed its form, and the added resistance includes that. In r²SCAN and PBEsol and LAK this cell or the clean one lacks the second, refined self-consistent run, so their difference is less sure.", "r²SCAN": 0.622, "PBEsol": 0.598, "LAK": 0.638}, {"member": "O at the Σ13 (431)[-111] symmetric tilt boundary of Cu (fcc), 3.07 per nm²", "note": "The clean boundary has 0.141 fΩ m² in r²SCAN. In r²SCAN and PBEsol and LAK this cell or the clean one lacks the second, refined self-consistent run, so their difference is less sure.", "r²SCAN": 0.477, "PBEsol": 0.476, "LAK": 0.479}, {"member": "O at the Σ13 (510)[001] symmetric tilt boundary of Cu (fcc), 3.07 per nm²", "note": "The clean boundary has 0.112 fΩ m² in r²SCAN. In r²SCAN and PBEsol and LAK this cell or the clean one lacks the second, refined self-consistent run, so their difference is less sure.", "r²SCAN": 0.405, "PBEsol": 0.39, "LAK": 0.412}, {"member": "O at the Σ17 (410)[001] symmetric tilt boundary of Cu (fcc), 3.79 per nm²", "note": "The clean boundary has 0.129 fΩ m² in r²SCAN. In r²SCAN and PBEsol and LAK this cell or the clean one lacks the second, refined self-consistent run, so their difference is less sure.", "r²SCAN": 0.537, "PBEsol": 0.515, "LAK": 0.547}, {"member": "O at the Σ19 (331)[1-10] symmetric tilt boundary of Cu (fcc), 3.59 per nm²", "note": "The clean boundary has 0.255 fΩ m² in r²SCAN. From its start at the searched site the grains slid by 1.3 Å, and neighbours' distances changed by up to 1.3 Å. So the boundary has changed its form, and the added resistance includes that. In r²SCAN and PBEsol and LAK this cell or the clean one lacks the second, refined self-consistent run, so their difference is less sure.", "r²SCAN": 0.152, "PBEsol": 0.144, "LAK": 0.151}, {"member": "O at the Σ27 (115)[1-10] symmetric tilt boundary of Cu (fcc), 3.01 per nm²", "note": "The clean boundary has 0.121 fΩ m² in r²SCAN. The bicrystal in which it was searched was distorted even in its grains' middles, so thicker grains may have another form. In r²SCAN and PBEsol and LAK this cell or the clean one lacks the second, refined self-consistent run, so their difference is less sure.", "r²SCAN": 0.239, "PBEsol": 0.236, "LAK": 0.242}, {"member": "O at the Σ3 (111)[1-10] symmetric tilt boundary of Cu (fcc), 3.01 per nm²", "note": "The clean boundary has 0.0266 fΩ m² in r²SCAN.", "r²SCAN": 0.401, "PBEsol": 0.394, "LAK": 0.406}, {"member": "O at the Σ3 (112)[1-10] symmetric tilt boundary of Cu (fcc), 1.6 per nm²", "note": "The clean boundary has 0.105 fΩ m² in r²SCAN. In r²SCAN and PBEsol and LAK this cell or the clean one lacks the second, refined self-consistent run, so their difference is less sure.", "r²SCAN": 0.245, "PBEsol": 0.242, "LAK": 0.25}, {"member": "O at the Σ5 (001) twist boundary of Cu (fcc), 1.56 per nm²", "note": "The clean boundary has 0.158 fΩ m² in r²SCAN. In r²SCAN and PBEsol and LAK this cell or the clean one lacks the second, refined self-consistent run, so their difference is less sure.", "r²SCAN": 0.131, "PBEsol": 0.124, "LAK": 0.136}, {"member": "O at the Σ5 (210)[001] symmetric tilt boundary of Cu (fcc), 3.5 per nm²", "note": "The clean boundary has 0.142 fΩ m² in r²SCAN.", "r²SCAN": 0.47, "PBEsol": 0.45, "LAK": 0.477}, {"member": "O at the Σ5 (310)[001] symmetric tilt boundary of Cu (fcc), 2.47 per nm²", "note": "The clean boundary has 0.153 fΩ m² in r²SCAN.", "r²SCAN": 0.325, "PBEsol": 0.314, "LAK": 0.329}, {"member": "O at the Σ7 (111) twist boundary of Cu (fcc), 2.58 per nm²", "note": "The clean boundary has 0.104 fΩ m² in r²SCAN. From its start at the searched site the grains slid by 0.1 Å, and neighbours' distances changed by up to 1.2 Å. So the boundary has changed its form, and the added resistance includes that. In r²SCAN and PBEsol and LAK this cell or the clean one lacks the second, refined self-consistent run, so their difference is less sure.", "r²SCAN": 0.315, "PBEsol": 0.306, "LAK": 0.32}, {"member": "O at the Σ7 (321)[-111] symmetric tilt boundary of Cu (fcc), 4.18 per nm²", "note": "The clean boundary has 0.157 fΩ m² in r²SCAN. From its start at the searched site the grains slid by 0.9 Å, and neighbours' distances changed by up to 0.8 Å. So the boundary has changed its form, and the added resistance includes that. In r²SCAN and PBEsol and LAK this cell or the clean one lacks the second, refined self-consistent run, so their difference is less sure.", "r²SCAN": 0.53, "PBEsol": 0.505, "LAK": 0.537}, {"member": "O at the Σ9 (111)/(-1-15)[1-10] asymmetric tilt boundary of Cu (fcc), 3.01 per nm²", "note": "The clean boundary has 0.143 fΩ m² in r²SCAN. A lower candidate was set aside, since its grains had distorted to their middles or its relaxation hadn't ended. In r²SCAN and PBEsol and LAK this cell or the clean one lacks the second, refined self-consistent run, so their difference is less sure.", "r²SCAN": 0.363, "PBEsol": 0.357, "LAK": 0.367}, {"member": "O at the Σ9 (114)[1-10] symmetric tilt boundary of Cu (fcc), 3.69 per nm²", "note": "The clean boundary has 0.118 fΩ m² in r²SCAN. Few or none of the search's random starts led straight to this form, so a lower one may well exist. In r²SCAN and PBEsol and LAK this cell or the clean one lacks the second, refined self-consistent run, so their difference is less sure.", "r²SCAN": 0.304, "PBEsol": 0.3, "LAK": 0.305}, {"member": "O at the Σ9 (221)[1-10] symmetric tilt boundary of Cu (fcc), 2.61 per nm²", "note": "The clean boundary has 0.248 fΩ m² in r²SCAN.", "r²SCAN": 0.276, "PBEsol": 0.27, "LAK": 0.278}, {"member": "O as an interstitial at the (011) twin boundary of NiSi (MnP type), 1.51 per nm²", "note": "The clean boundary has 1.84 fΩ m² in r²SCAN. In r²SCAN and PBEsol and LAK this cell or the clean one lacks the second, refined self-consistent run, so their difference is less sure.", "r²SCAN": 0.59, "PBEsol": 0.55, "LAK": 0.61}, {"member": "O as an interstitial at the (011) twin boundary of TiSi2 (C54), 3.53 per nm²", "note": "The clean boundary has 0.823 fΩ m² in r²SCAN.", "r²SCAN": 0.842, "PBEsol": 0.863, "LAK": 0.862}, {"member": "O as an interstitial at the (101) twin boundary of NiSi (MnP type), 0.99 per nm²", "note": "The clean boundary has 1.68 fΩ m² in r²SCAN. Few or none of the search's random starts led straight to this form, so a lower one may well exist. In r²SCAN and PBEsol and LAK this cell or the clean one lacks the second, refined self-consistent run, so their difference is less sure.", "r²SCAN": 0.63, "PBEsol": 0.59, "LAK": 0.67}, {"member": "O as an interstitial at the (101) twin boundary of TiSi2 (C54), 2.49 per nm²", "note": "The clean boundary has 0.982 fΩ m² in r²SCAN. In r²SCAN and PBEsol and LAK this cell or the clean one lacks the second, refined self-consistent run, so their difference is less sure.", "r²SCAN": 0.344, "PBEsol": 0.363, "LAK": 0.335}, {"member": "O as an interstitial at the (101)[010] symmetric tilt boundary of CuAl2 (θ phase), 4.34 per nm²", "note": "The clean boundary has 0.67 fΩ m² in r²SCAN. ", "r²SCAN": 0.333, "PBEsol": 0.271, "LAK": 0.355}, {"member": "O as an interstitial at the (110) twin boundary of NiSi (MnP type), 1.47 per nm²", "note": "The clean boundary has 1.17 fΩ m² in r²SCAN. In r²SCAN and PBEsol and LAK this cell or the clean one lacks the second, refined self-consistent run, so their difference is less sure.", "r²SCAN": 0.53, "PBEsol": 0.5, "LAK": 0.55}, {"member": "O as an interstitial at the (111) twin boundary of NiSi (MnP type), 2.63 per nm²", "note": "The clean boundary has 1.55 fΩ m² in r²SCAN. In r²SCAN and PBEsol and LAK this cell or the clean one lacks the second, refined self-consistent run, so their difference is less sure.", "r²SCAN": 0.3, "PBEsol": 0.24, "LAK": 0.36}, {"member": "O as an interstitial at the (112)[1-10] symmetric tilt boundary of CuAl2 (θ phase), 1.21 per nm²", "note": "The clean boundary has 0.588 fΩ m² in r²SCAN. Its disturbed atoms lie in separate layers, or spread over more than 9 Å, so it may include a fault beside the named boundary, and its values are those of the whole. Few or none of the search's random starts led straight to this form, so a lower one may well exist. In r²SCAN and PBEsol and LAK this cell or the clean one lacks the second, refined self-consistent run, so their difference is less sure.", "r²SCAN": 0.13, "PBEsol": 0.122, "LAK": 0.138}, {"member": "O as an interstitial at the (112)[1-10] symmetric tilt boundary of MoSi2 (C11b), 1.22 per nm²", "note": "The clean boundary has 14.8 fΩ m² in r²SCAN. In r²SCAN and PBEsol and LAK this cell or the clean one lacks the second, refined self-consistent run, so their difference is less sure. That matters more in this crystal. In the transmission's longer slab r²SCAN leaves a force of 0.11 eV/Å on a relaxed atom. In r²SCAN, PBEsol and LAK: a crystal has few channels. ", "r²SCAN": -4.4, "PBEsol": -4.6, "LAK": -3.7}, {"member": "O as an interstitial at the (113) twin boundary of TiSi2 (C54), 2.79 per nm²", "note": "The clean boundary has 1.67 fΩ m² in r²SCAN. In r²SCAN and PBEsol and LAK this cell or the clean one lacks the second, refined self-consistent run, so their difference is less sure.", "r²SCAN": 0.55, "PBEsol": 0.5, "LAK": 0.55}, {"member": "O as an interstitial at the (131) twin boundary of TiSi2 (C54), 2.74 per nm²", "note": "The clean boundary has 1.94 fΩ m² in r²SCAN. In r²SCAN and PBEsol and LAK this cell or the clean one lacks the second, refined self-consistent run, so their difference is less sure.", "r²SCAN": -0.13, "PBEsol": -0.13, "LAK": -0.12}, {"member": "O as an interstitial at the (211) twin boundary of CuAl2 (θ phase), 2.71 per nm²", "note": "The clean boundary has 0.914 fΩ m² in r²SCAN. Its disturbed atoms lie in separate layers, or spread over more than 9 Å, so it may include a fault beside the named boundary, and its values are those of the whole. In r²SCAN and PBEsol and LAK this cell or the clean one lacks the second, refined self-consistent run, so their difference is less sure.", "r²SCAN": 0.085, "PBEsol": 0.086, "LAK": 0.085}, {"member": "O as an interstitial at the Σ11 (113)[1-10] symmetric tilt boundary of Al3Sc (L12), 1.81 per nm²", "note": "The clean boundary has 1.74 fΩ m² in r²SCAN. In r²SCAN and PBEsol and LAK this cell or the clean one lacks the second, refined self-consistent run, so their difference is less sure.", "r²SCAN": 0.0, "PBEsol": -0.03, "LAK": 0.0}, {"member": "O as an interstitial at the Σ3 (111)[1-10] symmetric tilt boundary of NiAl (CsCl type), 3.52 per nm²", "note": "The clean boundary has 0.7 fΩ m² in r²SCAN. In r²SCAN and PBEsol and LAK this cell or the clean one lacks the second, refined self-consistent run, so their difference is less sure.", "r²SCAN": 0.203, "PBEsol": 0.184, "LAK": 0.229}, {"member": "O as an interstitial at the Σ3 (111)[1-10] symmetric tilt boundary of RuAl (CsCl type), 3.24 per nm²", "note": "The clean boundary has 1.5 fΩ m² in r²SCAN. In r²SCAN and PBEsol and LAK this cell or the clean one lacks the second, refined self-consistent run, so their difference is less sure.", "r²SCAN": -0.34, "PBEsol": -0.37, "LAK": -0.33}, {"member": "O as an interstitial at the Σ3 (112)[1-10] symmetric tilt boundary of Al3Sc (L12), 1.22 per nm²", "note": "The clean boundary has 1.78 fΩ m² in r²SCAN. In r²SCAN and PBEsol and LAK this cell or the clean one lacks the second, refined self-consistent run, so their difference is less sure. In the transmission's longer slab r²SCAN leaves a force of 0.10 eV/Å on a relaxed atom.", "r²SCAN": -0.01, "PBEsol": 0.02, "LAK": -0.01}, {"member": "O as an interstitial at the Σ3 (112)[1-10] symmetric tilt boundary of CoSi2 (fluorite), 0.96 per nm²", "note": "The clean boundary has 1.71 fΩ m² in r²SCAN. In r²SCAN and PBEsol and LAK this cell or the clean one lacks the second, refined self-consistent run, so their difference is less sure.", "r²SCAN": 0.19, "PBEsol": 0.19, "LAK": 0.21}, {"member": "O as an interstitial at the Σ3 (112)[1-10] symmetric tilt boundary of NiAl (CsCl type), 2.49 per nm²", "note": "The clean boundary has 0.29 fΩ m² in r²SCAN.", "r²SCAN": 0.264, "PBEsol": 0.248, "LAK": 0.277}, {"member": "O as an interstitial at the Σ3 (112)[1-10] symmetric tilt boundary of RuAl (CsCl type), 2.29 per nm²", "note": "The clean boundary has 0.655 fΩ m² in r²SCAN.", "r²SCAN": 0.302, "PBEsol": 0.254, "LAK": 0.352}, {"member": "O as an interstitial at the Σ5 (210)[001] symmetric tilt boundary of Al3Sc (L12), 2.68 per nm²", "note": "The clean boundary has 1.54 fΩ m² in r²SCAN. In r²SCAN and PBEsol and LAK this cell or the clean one lacks the second, refined self-consistent run, so their difference is less sure.", "r²SCAN": 0.59, "PBEsol": 0.56, "LAK": 0.62}, {"member": "O as an interstitial at the Σ5 (210)[001] symmetric tilt boundary of NiAl (CsCl type), 2.73 per nm²", "note": "The clean boundary has 0.817 fΩ m² in r²SCAN. In r²SCAN and PBEsol and LAK this cell or the clean one lacks the second, refined self-consistent run, so their difference is less sure.", "r²SCAN": 0.128, "PBEsol": 0.112, "LAK": 0.153}, {"member": "O as an interstitial at the Σ5 (210)[001] symmetric tilt boundary of RuAl (CsCl type), 2.51 per nm²", "note": "The clean boundary has 1.81 fΩ m² in r²SCAN. In r²SCAN and PBEsol and LAK this cell or the clean one lacks the second, refined self-consistent run, so their difference is less sure. In the transmission's longer slab r²SCAN leaves a force of 0.16 eV/Å on a relaxed atom.", "r²SCAN": 0.27, "PBEsol": 0.18, "LAK": 0.34}, {"member": "O as an interstitial at the Σ5 (310)[001] symmetric tilt boundary of Al3Sc (L12), 1.89 per nm²", "note": "The clean boundary has 1.79 fΩ m² in r²SCAN. In r²SCAN and PBEsol and LAK this cell or the clean one lacks the second, refined self-consistent run, so their difference is less sure.", "r²SCAN": 0.22, "PBEsol": 0.22, "LAK": 0.23}, {"member": "O as an interstitial at the Σ5 (310)[001] symmetric tilt boundary of CoSi2 (fluorite), 1.12 per nm²", "note": "The clean boundary has 2.35 fΩ m² in r²SCAN. Few or none of the search's random starts led straight to this form, so a lower one may well exist. In r²SCAN and PBEsol and LAK this cell or the clean one lacks the second, refined self-consistent run, so their difference is less sure.", "r²SCAN": -0.05, "PBEsol": -0.04, "LAK": -0.05}, {"member": "O as an interstitial at the Σ5 (310)[001] symmetric tilt boundary of CuAl2 (θ phase), 2.2 per nm²", "note": "The clean boundary has 0.502 fΩ m² in r²SCAN. Its disturbed atoms lie in separate layers, or spread over more than 9 Å, so it may include a fault beside the named boundary, and its values are those of the whole. In r²SCAN and PBEsol and LAK this cell or the clean one lacks the second, refined self-consistent run, so their difference is less sure.", "r²SCAN": 0.273, "PBEsol": 0.287, "LAK": 0.276}, {"member": "O as an interstitial at the Σ5 (310)[001] symmetric tilt boundary of NiAl (CsCl type), 3.86 per nm²", "note": "The clean boundary has 0.575 fΩ m² in r²SCAN. From its start at the searched site the grains slid by 0.4 Å, and neighbours' distances changed by up to 0.4 Å. So the boundary has changed its form, and the added resistance includes that.", "r²SCAN": 0.415, "PBEsol": 0.406, "LAK": 0.419}, {"member": "O as an interstitial at the Σ5 (310)[001] symmetric tilt boundary of RuAl (CsCl type), 3.55 per nm²", "note": "The clean boundary has 2.38 fΩ m² in r²SCAN. In the transmission's longer slab r²SCAN leaves a force of 0.12 eV/Å on a relaxed atom.", "r²SCAN": 0.58, "PBEsol": 0.41, "LAK": 0.76}, {"member": "O as an interstitial at the Σ7 (321)[-111] symmetric tilt boundary of NiAl (CsCl type), 3.26 per nm²", "note": "The clean boundary has 0.739 fΩ m² in r²SCAN. From its start at the searched site the grains slid by 0.9 Å, and neighbours' distances changed by up to 0.8 Å. So the boundary has changed its form, and the added resistance includes that. In r²SCAN and PBEsol and LAK this cell or the clean one lacks the second, refined self-consistent run, so their difference is less sure.", "r²SCAN": 0.205, "PBEsol": 0.192, "LAK": 0.205}, {"member": "O as an interstitial at the Σ7 (321)[-111] symmetric tilt boundary of RuAl (CsCl type), 3.0 per nm²", "note": "The clean boundary has 1.12 fΩ m² in r²SCAN. In r²SCAN and PBEsol and LAK this cell or the clean one lacks the second, refined self-consistent run, so their difference is less sure.", "r²SCAN": 0.04, "PBEsol": 0.03, "LAK": 0.03}, {"member": "O as an interstitial at the Σ9 (221)[1-10] symmetric tilt boundary of CoSi2 (fluorite), 0.79 per nm²", "note": "The clean boundary has 1.98 fΩ m² in r²SCAN. In r²SCAN and PBEsol and LAK this cell or the clean one lacks the second, refined self-consistent run, so their difference is less sure.", "r²SCAN": -0.1, "PBEsol": -0.11, "LAK": -0.1}, {"member": "O as an interstitial at the Σ9 (221)[1-10] symmetric tilt boundary of NiAl (CsCl type), 4.06 per nm²", "note": "The clean boundary has 1.11 fΩ m² in r²SCAN. Few or none of the search's random starts led straight to this form, so a lower one may well exist. In r²SCAN and PBEsol and LAK this cell or the clean one lacks the second, refined self-consistent run, so their difference is less sure.", "r²SCAN": 0.01, "PBEsol": 0.0, "LAK": 0.02}, {"member": "O as an interstitial at the Σ9 (221)[1-10] symmetric tilt boundary of RuAl (CsCl type), 3.75 per nm²", "note": "The clean boundary has 0.85 fΩ m² in r²SCAN. In r²SCAN and PBEsol and LAK this cell or the clean one lacks the second, refined self-consistent run, so their difference is less sure.", "r²SCAN": 0.368, "PBEsol": 0.308, "LAK": 0.403}, {"member": "O at the (10-11)[1-210] symmetric tilt boundary of Ru (hcp), 2.53 per nm²", "note": "The clean boundary has 0.284 fΩ m² in r²SCAN. In r²SCAN and PBEsol and LAK this cell or the clean one lacks the second, refined self-consistent run, so their difference is less sure.", "r²SCAN": 0.229, "PBEsol": 0.234, "LAK": 0.226}, {"member": "O at the (10-12)[1-210] symmetric tilt boundary of Ru (hcp), 2.92 per nm²", "note": "The clean boundary has 0.543 fΩ m² in r²SCAN. In the transmission's longer slab r²SCAN leaves a force of 0.12 eV/Å on a relaxed atom.", "r²SCAN": 0.034, "PBEsol": 0.034, "LAK": 0.035}, {"member": "O at the (10-13)[1-210] symmetric tilt boundary of Ru (hcp), 2.25 per nm²", "note": "The clean boundary has 0.318 fΩ m² in r²SCAN. In r²SCAN and PBEsol and LAK this cell or the clean one lacks the second, refined self-consistent run, so their difference is less sure. In the transmission's longer slab r²SCAN leaves a force of 0.15 eV/Å on a relaxed atom.", "r²SCAN": 0.099, "PBEsol": 0.096, "LAK": 0.104}, {"member": "O at the (11-21)[1-100] symmetric tilt boundary of Ru (hcp), 2.39 per nm²", "note": "The clean boundary has 0.396 fΩ m² in r²SCAN.", "r²SCAN": 0.163, "PBEsol": 0.161, "LAK": 0.168}, {"member": "O at the (11-22)[1-100] symmetric tilt boundary of Ru (hcp), 4.23 per nm²", "note": "The clean boundary has 0.392 fΩ m² in r²SCAN. In r²SCAN and PBEsol and LAK this cell or the clean one lacks the second, refined self-consistent run, so their difference is less sure.", "r²SCAN": 0.231, "PBEsol": 0.232, "LAK": 0.23}, {"member": "O at the (11-23)[1-100] symmetric tilt boundary of Ru (hcp), 3.63 per nm²", "note": "The clean boundary has 0.649 fΩ m² in r²SCAN. In r²SCAN and PBEsol and LAK this cell or the clean one lacks the second, refined self-consistent run, so their difference is less sure. In the transmission's longer slab r²SCAN leaves a force of 0.14 eV/Å on a relaxed atom.", "r²SCAN": 0.038, "PBEsol": 0.039, "LAK": 0.037}, {"member": "O at the (11-24)[1-100] symmetric tilt boundary of Ru (hcp), 3.1 per nm²", "note": "The clean boundary has 0.743 fΩ m² in r²SCAN. In r²SCAN and PBEsol and LAK this cell or the clean one lacks the second, refined self-consistent run, so their difference is less sure. In the transmission's longer slab r²SCAN leaves a force of 0.18 eV/Å on a relaxed atom.", "r²SCAN": -0.141, "PBEsol": -0.14, "LAK": -0.139}, {"member": "O at the (20-21)[1-210] symmetric tilt boundary of Ru (hcp), 4.18 per nm²", "note": "The clean boundary has 0.466 fΩ m² in r²SCAN. In r²SCAN and PBEsol and LAK this cell or the clean one lacks the second, refined self-consistent run, so their difference is less sure. In the transmission's longer slab r²SCAN leaves a force of 0.15 eV/Å on a relaxed atom.", "r²SCAN": 0.143, "PBEsol": 0.13, "LAK": 0.154}, {"member": "O at the (21-31) twin boundary of Ru (hcp), 3.21 per nm²", "note": "The clean boundary has 0.767 fΩ m² in r²SCAN. In r²SCAN and PBEsol and LAK this cell or the clean one lacks the second, refined self-consistent run, so their difference is less sure.", "r²SCAN": 0.202, "PBEsol": 0.197, "LAK": 0.211}, {"member": "O at the Σ11 (113)[1-10] symmetric tilt boundary of Al (fcc), 2.52 per nm²", "note": "The clean boundary has 0.347 fΩ m² in r²SCAN. In r²SCAN and PBEsol and LAK this cell or the clean one lacks the second, refined self-consistent run, so their difference is less sure.", "r²SCAN": 0.09, "PBEsol": 0.099, "LAK": 0.09}, {"member": "O at the Σ11 (113)[1-10] symmetric tilt boundary of Ir (fcc), 2.72 per nm²", "note": "The clean boundary has 0.286 fΩ m² in r²SCAN. In PBEsol+SOC this cell or the clean one lacks the second, refined self-consistent run, so their difference is less sure.", "r²SCAN": 0.181, "PBEsol": 0.178, "LAK": 0.189, "PBEsol+SOC": 0.163}, {"member": "O at the Σ11 (113)[1-10] symmetric tilt boundary of Mo (bcc), 3.04 per nm²", "note": "The clean boundary has 0.858 fΩ m² in r²SCAN. In r²SCAN and PBEsol and LAK this cell or the clean one lacks the second, refined self-consistent run, so their difference is less sure. In the transmission's longer slab r²SCAN leaves a force of 0.16 eV/Å on a relaxed atom.", "r²SCAN": 0.22, "PBEsol": 0.199, "LAK": 0.239}, {"member": "O at the Σ11 (113)[1-10] symmetric tilt boundary of Rh (fcc), 2.78 per nm²", "note": "The clean boundary has 0.194 fΩ m² in r²SCAN.", "r²SCAN": 0.1, "PBEsol": 0.094, "LAK": 0.105}, {"member": "O at the Σ11 (332)[1-10] symmetric tilt boundary of Mo (bcc), 4.3 per nm²", "note": "The clean boundary has 0.914 fΩ m² in r²SCAN. In r²SCAN and PBEsol and LAK this cell or the clean one lacks the second, refined self-consistent run, so their difference is less sure. In the transmission's longer slab r²SCAN leaves a force of 0.15 eV/Å on a relaxed atom.", "r²SCAN": 0.401, "PBEsol": 0.359, "LAK": 0.457}, {"member": "O at the Σ13 (431)[-111] symmetric tilt boundary of Mo (bcc), 3.95 per nm²", "note": "The clean boundary has 0.811 fΩ m² in r²SCAN. In r²SCAN and PBEsol and LAK this cell or the clean one lacks the second, refined self-consistent run, so their difference is less sure. In the transmission's longer slab r²SCAN leaves a force of 0.12 eV/Å on a relaxed atom.", "r²SCAN": 0.13, "PBEsol": 0.118, "LAK": 0.14}, {"member": "O at the Σ13 (510)[001] symmetric tilt boundary of Mo (bcc), 3.95 per nm²", "note": "The clean boundary has 0.588 fΩ m² in r²SCAN. From its start at the searched site the grains slid by 0.4 Å, and neighbours' distances changed by up to 0.2 Å. So the boundary has changed its form, and the added resistance includes that. In r²SCAN and PBEsol and LAK this cell or the clean one lacks the second, refined self-consistent run, so their difference is less sure.", "r²SCAN": 0.443, "PBEsol": 0.408, "LAK": 0.485}, {"member": "O at the Σ13 (510)[001] symmetric tilt boundary of W (bcc), 3.91 per nm²", "note": "The clean boundary has 0.788 fΩ m² in r²SCAN. In r²SCAN and PBEsol and LAK and PBEsol+SOC this cell or the clean one lacks the second, refined self-consistent run, so their difference is less sure.", "r²SCAN": 0.738, "PBEsol": 0.619, "LAK": 0.928, "PBEsol+SOC": 0.749}, {"member": "O at the Σ17 (530)[001] symmetric tilt boundary of Mo (bcc), 3.46 per nm²", "note": "The clean boundary has 0.86 fΩ m² in r²SCAN. From its start at the searched site the grains slid by 0.2 Å, and neighbours' distances changed by up to 0.8 Å. So the boundary has changed its form, and the added resistance includes that. In r²SCAN and PBEsol and LAK this cell or the clean one lacks the second, refined self-consistent run, so their difference is less sure.", "r²SCAN": 0.219, "PBEsol": 0.22, "LAK": 0.211}, {"member": "O at the Σ17 (530)[001] symmetric tilt boundary of W (bcc), 3.42 per nm²", "note": "The clean boundary has 1.55 fΩ m² in r²SCAN. From its start at the searched site the grains slid by 0.9 Å, and neighbours' distances changed by up to 1.2 Å. So the boundary has changed its form, and the added resistance includes that. The methods differ by more than twofold on what the guest adds, so its size is unsettled. In r²SCAN and PBEsol and LAK and PBEsol+SOC this cell or the clean one lacks the second, refined self-consistent run, so their difference is less sure. In the transmission's longer slab r²SCAN leaves a force of 0.12 eV/Å on a relaxed atom.", "r²SCAN": -0.21, "PBEsol": -0.16, "LAK": -0.25, "PBEsol+SOC": -0.08}, {"member": "O at the Σ19 (116)[1-10] symmetric tilt boundary of Mo (bcc), 3.27 per nm²", "note": "The clean boundary has 0.851 fΩ m² in r²SCAN. In r²SCAN and PBEsol and LAK this cell or the clean one lacks the second, refined self-consistent run, so their difference is less sure.", "r²SCAN": 0.181, "PBEsol": 0.187, "LAK": 0.169}, {"member": "O at the Σ19 (116)[1-10] symmetric tilt boundary of W (bcc), 3.23 per nm²", "note": "The clean boundary has 1.3 fΩ m² in r²SCAN. The methods differ by more than twofold on what the guest adds, so its size is unsettled. In r²SCAN and PBEsol and LAK and PBEsol+SOC this cell or the clean one lacks the second, refined self-consistent run, so their difference is less sure. In the transmission's longer slab r²SCAN leaves a force of 0.12 eV/Å on a relaxed atom.", "r²SCAN": 0.01, "PBEsol": 0.07, "LAK": -0.12, "PBEsol+SOC": 0.19}, {"member": "O at the Σ3 (110) twist boundary of Mo (bcc), 2.37 per nm²", "note": "The clean boundary has 0.76 fΩ m² in r²SCAN. In r²SCAN and PBEsol and LAK this cell or the clean one lacks the second, refined self-consistent run, so their difference is less sure.", "r²SCAN": 0.19, "PBEsol": 0.164, "LAK": 0.219}, {"member": "O at the Σ3 (111)[1-10] symmetric tilt boundary of Al (fcc), 2.89 per nm²", "note": "The clean boundary has 0.136 fΩ m² in r²SCAN. In r²SCAN the guest hardly binds to this boundary, if at all, so it wouldn't gather there. Its site lies 1.7 Å from the plane. In r²SCAN and PBEsol and LAK this cell or the clean one lacks the second, refined self-consistent run, so their difference is less sure.", "r²SCAN": 0.147, "PBEsol": 0.126, "LAK": 0.16}, {"member": "O at the Σ3 (111)[1-10] symmetric tilt boundary of Ir (fcc), 3.12 per nm²", "note": "The clean boundary has 0.0979 fΩ m² in r²SCAN. In r²SCAN and PBEsol and LAK and PBEsol+SOC this cell or the clean one lacks the second, refined self-consistent run, so their difference is less sure.", "r²SCAN": 0.295, "PBEsol": 0.291, "LAK": 0.307, "PBEsol+SOC": 0.293}, {"member": "O at the Σ3 (111)[1-10] symmetric tilt boundary of Mo (bcc), 2.91 per nm²", "note": "The clean boundary has 0.783 fΩ m² in r²SCAN. In r²SCAN: the program didn't reach its target for the k-points.", "r²SCAN": -0.006, "PBEsol": -0.011, "LAK": 0.006}, {"member": "O at the Σ3 (111)[1-10] symmetric tilt boundary of Rh (fcc), 3.2 per nm²", "note": "The clean boundary has 0.0736 fΩ m² in r²SCAN. In r²SCAN the guest hardly binds to this boundary, if at all, so it wouldn't gather there. Its site lies 1.6 Å from the plane. In r²SCAN and PBEsol and LAK this cell or the clean one lacks the second, refined self-consistent run, so their difference is less sure.", "r²SCAN": 0.213, "PBEsol": 0.203, "LAK": 0.226}, {"member": "O at the Σ3 (111)[1-10] symmetric tilt boundary of W (bcc), 2.87 per nm²", "note": "The clean boundary has 1.47 fΩ m² in r²SCAN. The dilute search set a lower form aside, since the host changed in it or the guest left. The methods differ by more than twofold on what the guest adds, so its size is unsettled. In r²SCAN and PBEsol and LAK and PBEsol+SOC this cell or the clean one lacks the second, refined self-consistent run, so their difference is less sure.", "r²SCAN": -0.19, "PBEsol": -0.23, "LAK": -0.19, "PBEsol+SOC": -0.09}, {"member": "O at the Σ3 (112)[1-10] symmetric tilt boundary of Al (fcc), 2.56 per nm²", "note": "The clean boundary has 0.339 fΩ m² in r²SCAN. In r²SCAN and PBEsol and LAK this cell or the clean one lacks the second, refined self-consistent run, so their difference is less sure.", "r²SCAN": 0.141, "PBEsol": 0.135, "LAK": 0.145}, {"member": "O at the Σ3 (112)[1-10] symmetric tilt boundary of Ir (fcc), 2.76 per nm²", "note": "The clean boundary has 0.575 fΩ m² in r²SCAN. In r²SCAN and PBEsol and LAK and PBEsol+SOC this cell or the clean one lacks the second, refined self-consistent run, so their difference is less sure.", "r²SCAN": -0.009, "PBEsol": -0.019, "LAK": -0.005, "PBEsol+SOC": -0.025}, {"member": "O at the Σ3 (112)[1-10] symmetric tilt boundary of Mo (bcc), 2.74 per nm²", "note": "The clean boundary has 0.66 fΩ m² in r²SCAN. In r²SCAN and PBEsol and LAK this cell or the clean one lacks the second, refined self-consistent run, so their difference is less sure. In the transmission's longer slab r²SCAN leaves a force of 0.13 eV/Å on a relaxed atom.", "r²SCAN": 0.19, "PBEsol": 0.166, "LAK": 0.214}, {"member": "O at the Σ3 (112)[1-10] symmetric tilt boundary of Rh (fcc), 2.83 per nm²", "note": "The clean boundary has 0.367 fΩ m² in r²SCAN. From its start at the searched site the grains slid by 0.5 Å, and neighbours' distances changed by up to 0.6 Å. So the boundary has changed its form, and the added resistance includes that. The methods differ by more than twofold on what the guest adds, so its size is unsettled. In r²SCAN and PBEsol and LAK this cell or the clean one lacks the second, refined self-consistent run, so their difference is less sure.", "r²SCAN": 0.033, "PBEsol": 0.012, "LAK": 0.055}, {"member": "O at the Σ3 (112)[1-10] symmetric tilt boundary of W (bcc), 2.71 per nm²", "note": "The clean boundary has 0.995 fΩ m² in r²SCAN. In r²SCAN and PBEsol and LAK and PBEsol+SOC this cell or the clean one lacks the second, refined self-consistent run, so their difference is less sure. In the transmission's longer slab r²SCAN leaves a force of 0.12 eV/Å on a relaxed atom.", "r²SCAN": 0.21, "PBEsol": 0.189, "LAK": 0.2, "PBEsol+SOC": 0.18}, {"member": "O at the Σ5 (001) twist boundary of Al (fcc), 2.51 per nm²", "note": "The clean boundary has 0.282 fΩ m² in r²SCAN. From its start at the searched site the grains slid by 0.4 Å, and neighbours' distances changed by up to 0.3 Å. So the boundary has changed its form, and the added resistance includes that. In r²SCAN and PBEsol and LAK this cell or the clean one lacks the second, refined self-consistent run, so their difference is less sure.", "r²SCAN": 0.093, "PBEsol": 0.111, "LAK": 0.087}, {"member": "O at the Σ5 (001) twist boundary of Ir (fcc), 2.71 per nm²", "note": "The clean boundary has 0.604 fΩ m² in r²SCAN. In r²SCAN and PBEsol and LAK and PBEsol+SOC this cell or the clean one lacks the second, refined self-consistent run, so their difference is less sure.", "r²SCAN": 0.199, "PBEsol": 0.181, "LAK": 0.223, "PBEsol+SOC": 0.182}, {"member": "O at the Σ5 (001) twist boundary of Mo (bcc), 2.01 per nm²", "note": "The clean boundary has 1.12 fΩ m² in r²SCAN. In r²SCAN and PBEsol and LAK this cell or the clean one lacks the second, refined self-consistent run, so their difference is less sure. In the transmission's longer slab r²SCAN leaves a force of 0.12 eV/Å on a relaxed atom.", "r²SCAN": 0.3, "PBEsol": 0.27, "LAK": 0.32}, {"member": "O at the Σ5 (001) twist boundary of Rh (fcc), 2.77 per nm²", "note": "The clean boundary has 0.398 fΩ m² in r²SCAN. In r²SCAN and PBEsol and LAK this cell or the clean one lacks the second, refined self-consistent run, so their difference is less sure.", "r²SCAN": 0.006, "PBEsol": -0.007, "LAK": 0.016}, {"member": "O at the Σ5 (210)[001] symmetric tilt boundary of Al (fcc), 2.8 per nm²", "note": "The clean boundary has 0.437 fΩ m² in r²SCAN. In r²SCAN and PBEsol and LAK this cell or the clean one lacks the second, refined self-consistent run, so their difference is less sure.", "r²SCAN": 0.149, "PBEsol": 0.14, "LAK": 0.157}, {"member": "O at the Σ5 (210)[001] symmetric tilt boundary of Ir (fcc), 3.03 per nm²", "note": "The clean boundary has 0.458 fΩ m² in r²SCAN. From its start at the searched site the grains slid by 0.5 Å, and neighbours' distances changed by up to 0.6 Å. So the boundary has changed its form, and the added resistance includes that. In PBEsol+SOC this cell or the clean one lacks the second, refined self-consistent run, so their difference is less sure.", "r²SCAN": 0.212, "PBEsol": 0.195, "LAK": 0.227, "PBEsol+SOC": 0.198}, {"member": "O at the Σ5 (210)[001] symmetric tilt boundary of Mo (bcc), 1.13 per nm²", "note": "The clean boundary has 0.946 fΩ m² in r²SCAN. In r²SCAN and PBEsol and LAK this cell or the clean one lacks the second, refined self-consistent run, so their difference is less sure.", "r²SCAN": -0.024, "PBEsol": -0.028, "LAK": -0.017}, {"member": "O at the Σ5 (210)[001] symmetric tilt boundary of Rh (fcc), 3.1 per nm²", "note": "The clean boundary has 0.309 fΩ m² in r²SCAN. In r²SCAN and PBEsol and LAK this cell or the clean one lacks the second, refined self-consistent run, so their difference is less sure. In the transmission's longer slab r²SCAN leaves a force of 0.12 eV/Å on a relaxed atom.", "r²SCAN": 0.111, "PBEsol": 0.097, "LAK": 0.123}, {"member": "O at the Σ5 (210)[001] symmetric tilt boundary of W (bcc), 1.11 per nm²", "note": "The clean boundary has 1.42 fΩ m² in r²SCAN. In r²SCAN and PBEsol and LAK and PBEsol+SOC this cell or the clean one lacks the second, refined self-consistent run, so their difference is less sure. In the transmission's longer slab r²SCAN leaves a force of 0.14 eV/Å on a relaxed atom.", "r²SCAN": 0.0, "PBEsol": -0.01, "LAK": 0.07, "PBEsol+SOC": -0.01}, {"member": "O at the Σ5 (310)[001] symmetric tilt boundary of Al (fcc), 3.96 per nm²", "note": "The clean boundary has 0.345 fΩ m² in r²SCAN. In r²SCAN and PBEsol and LAK this cell or the clean one lacks the second, refined self-consistent run, so their difference is less sure.", "r²SCAN": 0.327, "PBEsol": 0.313, "LAK": 0.338}, {"member": "O at the Σ5 (310)[001] symmetric tilt boundary of Ir (fcc), 1.07 per nm²", "note": "The clean boundary has 0.789 fΩ m² in r²SCAN. In r²SCAN and PBEsol and LAK this cell or the clean one lacks the second, refined self-consistent run, so their difference is less sure. In the transmission's longer slab r²SCAN leaves a force of 0.11 eV/Å on a relaxed atom.", "r²SCAN": -0.041, "PBEsol": -0.05, "LAK": -0.035}, {"member": "O at the Σ5 (310)[001] symmetric tilt boundary of Mo (bcc), 3.19 per nm²", "note": "The clean boundary has 0.666 fΩ m² in r²SCAN. In r²SCAN: the program didn't reach its target for the k-points.", "r²SCAN": 0.347, "PBEsol": 0.345, "LAK": 0.347}, {"member": "O at the Σ5 (310)[001] symmetric tilt boundary of Rh (fcc), 4.38 per nm²", "note": "The clean boundary has 0.525 fΩ m² in r²SCAN. From its start at the searched site the grains slid by 0.5 Å, and neighbours' distances changed by up to 0.5 Å. So the boundary has changed its form, and the added resistance includes that. The methods differ by more than twofold on what the guest adds, so its size is unsettled. In r²SCAN and PBEsol and LAK this cell or the clean one lacks the second, refined self-consistent run, so their difference is less sure. In the transmission's longer slab r²SCAN leaves a force of 0.12 eV/Å on a relaxed atom.", "r²SCAN": 0.037, "PBEsol": 0.014, "LAK": 0.06}, {"member": "O at the Σ5 (310)[001] symmetric tilt boundary of W (bcc), 3.15 per nm²", "note": "The clean boundary has 1.13 fΩ m² in r²SCAN. From its start at the searched site the grains slid by 0.6 Å, and neighbours' distances changed by up to 0.2 Å. So the boundary has changed its form, and the added resistance includes that. In r²SCAN and PBEsol and LAK and PBEsol+SOC this cell or the clean one lacks the second, refined self-consistent run, so their difference is less sure.", "r²SCAN": 0.37, "PBEsol": 0.34, "LAK": 0.41, "PBEsol+SOC": 0.37}, {"member": "O at the Σ7 (0001) twist boundary of Ru (hcp), 2.26 per nm²", "note": "The clean boundary has 0.627 fΩ m² in r²SCAN. From its start at the searched site the grains slid by 0.6 Å, and neighbours' distances changed by up to 0.9 Å. So the boundary has changed its form, and the added resistance includes that. In r²SCAN and PBEsol and LAK this cell or the clean one lacks the second, refined self-consistent run, so their difference is less sure.", "r²SCAN": -0.028, "PBEsol": -0.023, "LAK": -0.032}, {"member": "O at the Σ7 (21-30)[0001] symmetric tilt boundary of Ru (hcp), 3.28 per nm²", "note": "The clean boundary has 0.576 fΩ m² in r²SCAN.", "r²SCAN": 0.163, "PBEsol": 0.154, "LAK": 0.168}, {"member": "O at the Σ7 (321)[-111] symmetric tilt boundary of Ir (fcc), 3.62 per nm²", "note": "The clean boundary has 0.755 fΩ m² in r²SCAN. In r²SCAN and PBEsol and LAK and PBEsol+SOC this cell or the clean one lacks the second, refined self-consistent run, so their difference is less sure.", "r²SCAN": 0.074, "PBEsol": 0.078, "LAK": 0.06, "PBEsol+SOC": 0.092}, {"member": "O at the Σ7 (321)[-111] symmetric tilt boundary of Mo (bcc), 2.69 per nm²", "note": "The clean boundary has 0.767 fΩ m² in r²SCAN. In r²SCAN and PBEsol and LAK this cell or the clean one lacks the second, refined self-consistent run, so their difference is less sure. In the transmission's longer slab r²SCAN leaves a force of 0.12 eV/Å on a relaxed atom.", "r²SCAN": 0.15, "PBEsol": 0.142, "LAK": 0.159}, {"member": "O at the Σ7 (321)[-111] symmetric tilt boundary of Rh (fcc), 3.7 per nm²", "note": "The clean boundary has 0.503 fΩ m² in r²SCAN. From its start at the searched site the grains slid by 1.6 Å, and neighbours' distances changed by up to 1.6 Å. So the boundary has changed its form, and the added resistance includes that. In r²SCAN and PBEsol and LAK this cell or the clean one lacks the second, refined self-consistent run, so their difference is less sure.", "r²SCAN": -0.059, "PBEsol": -0.067, "LAK": -0.047}, {"member": "O at the Σ7 (321)[-111] symmetric tilt boundary of W (bcc), 2.66 per nm²", "note": "The clean boundary has 1.17 fΩ m² in r²SCAN. In r²SCAN and PBEsol and LAK and PBEsol+SOC this cell or the clean one lacks the second, refined self-consistent run, so their difference is less sure. In the transmission's longer slab r²SCAN leaves a force of 0.11 eV/Å on a relaxed atom.", "r²SCAN": 0.45, "PBEsol": 0.37, "LAK": 0.6, "PBEsol+SOC": 0.45}, {"member": "O at the Σ9 (114)[1-10] symmetric tilt boundary of Ir (fcc), 3.19 per nm²", "note": "The clean boundary has 0.55 fΩ m² in r²SCAN. Few or none of the search's random starts led straight to this form, so a lower one may well exist. In r²SCAN and PBEsol and LAK and PBEsol+SOC this cell or the clean one lacks the second, refined self-consistent run, so their difference is less sure.", "r²SCAN": 0.167, "PBEsol": 0.145, "LAK": 0.196, "PBEsol+SOC": 0.154}, {"member": "O at the Σ9 (114)[1-10] symmetric tilt boundary of Mo (bcc), 2.37 per nm²", "note": "The clean boundary has 0.891 fΩ m² in r²SCAN. In r²SCAN and PBEsol and LAK this cell or the clean one lacks the second, refined self-consistent run, so their difference is less sure.", "r²SCAN": 0.107, "PBEsol": 0.115, "LAK": 0.097}, {"member": "O at the Σ9 (114)[1-10] symmetric tilt boundary of Rh (fcc), 3.26 per nm²", "note": "The clean boundary has 0.41 fΩ m² in r²SCAN. In r²SCAN and PBEsol and LAK this cell or the clean one lacks the second, refined self-consistent run, so their difference is less sure.", "r²SCAN": 0.161, "PBEsol": 0.162, "LAK": 0.156}, {"member": "O at the Σ9 (114)[1-10] symmetric tilt boundary of W (bcc), 2.35 per nm²", "note": "The clean boundary has 1.32 fΩ m² in r²SCAN. The methods differ by more than twofold on what the guest adds, so its size is unsettled. In r²SCAN and PBEsol and LAK and PBEsol+SOC this cell or the clean one lacks the second, refined self-consistent run, so their difference is less sure. In the transmission's longer slab r²SCAN leaves a force of 0.10 eV/Å on a relaxed atom.", "r²SCAN": 0.14, "PBEsol": 0.11, "LAK": 0.13, "PBEsol+SOC": 0.01}, {"member": "O at the Σ9 (221)[1-10] symmetric tilt boundary of Ir (fcc), 2.25 per nm²", "note": "The clean boundary has 0.634 fΩ m² in r²SCAN. In r²SCAN and PBEsol and LAK and PBEsol+SOC this cell or the clean one lacks the second, refined self-consistent run, so their difference is less sure.", "r²SCAN": 0.081, "PBEsol": 0.077, "LAK": 0.088, "PBEsol+SOC": 0.063}, {"member": "O at the Σ9 (221)[1-10] symmetric tilt boundary of Mo (bcc), 3.36 per nm²", "note": "The clean boundary has 0.893 fΩ m² in r²SCAN. In r²SCAN and PBEsol and LAK this cell or the clean one lacks the second, refined self-consistent run, so their difference is less sure. In the transmission's longer slab r²SCAN leaves a force of 0.12 eV/Å on a relaxed atom.", "r²SCAN": 0.208, "PBEsol": 0.19, "LAK": 0.244}, {"member": "O at the Σ9 (221)[1-10] symmetric tilt boundary of Rh (fcc), 2.31 per nm²", "note": "The clean boundary has 0.404 fΩ m² in r²SCAN. In r²SCAN and PBEsol and LAK this cell or the clean one lacks the second, refined self-consistent run, so their difference is less sure.", "r²SCAN": 0.049, "PBEsol": 0.046, "LAK": 0.055}, {"member": "O at the Σ9 (221)[1-10] symmetric tilt boundary of W (bcc), 1.11 per nm²", "note": "The clean boundary has 1.84 fΩ m² in r²SCAN. In r²SCAN and PBEsol and LAK and PBEsol+SOC this cell or the clean one lacks the second, refined self-consistent run, so their difference is less sure. In the transmission's longer slab r²SCAN leaves a force of 0.15 eV/Å on a relaxed atom.", "r²SCAN": 0.01, "PBEsol": 0.02, "LAK": -0.04, "PBEsol+SOC": 0.04}], "agreement": {"margin": 0.004, "all methods": {"on_each_member's_sign": {"agree": 102, "disagree": 6, "too_close_to_tell": 2}, "on_each_pair's_order": {"agree": 5600, "disagree": 248, "too_close_to_tell": 147}}, "PBEsol against r²SCAN": {"on_each_member's_sign": {"agree": 105, "disagree": 2, "too_close_to_tell": 3}, "on_each_pair's_order": {"agree": 5760, "disagree": 96, "too_close_to_tell": 139}, "mean_difference": -0.0162, "mean_absolute_difference_as_percent_of_the_mean_size": 7.9, "mean_absolute_difference_in_changes_between_members_as_percent_of_their_mean_size": 9.4}, "LAK against r²SCAN": {"on_each_member's_sign": {"agree": 105, "disagree": 3, "too_close_to_tell": 2}, "on_each_pair's_order": {"agree": 5750, "disagree": 104, "too_close_to_tell": 141}, "mean_difference": 0.0195, "mean_absolute_difference_as_percent_of_the_mean_size": 9.4, "mean_absolute_difference_in_changes_between_members_as_percent_of_their_mean_size": 13.1}, "PBEsol+SOC against r²SCAN": {"on_each_member's_sign": {"agree": 17, "disagree": 0, "too_close_to_tell": 1}, "on_each_pair's_order": {"agree": 138, "disagree": 12, "too_close_to_tell": 3}, "mean_difference": 0.0112, "mean_absolute_difference_as_percent_of_the_mean_size": 20.8, "mean_absolute_difference_in_changes_between_members_as_percent_of_their_mean_size": 27.2}}}, {"quantity": "the added resistance, in % of the clean boundary's", "methods_and_checks": [{"for": ["O at the Σ11 (113)[1-10] symmetric tilt boundary of Cu (fcc), 3.14 per nm²", "O at the Σ11 (332)[1-10] symmetric tilt boundary of Cu (fcc), 3.34 per nm²", "O at the Σ13 (320)[001] symmetric tilt boundary of Cu (fcc), 4.34 per nm²", "O at the Σ13 (431)[-111] symmetric tilt boundary of Cu (fcc), 3.07 per nm²", "O at the Σ13 (510)[001] symmetric tilt boundary of Cu (fcc), 3.07 per nm²", "O at the Σ17 (410)[001] symmetric tilt boundary of Cu (fcc), 3.79 per nm²", "O at the Σ19 (331)[1-10] symmetric tilt boundary of Cu (fcc), 3.59 per nm²", "O at the Σ27 (115)[1-10] symmetric tilt boundary of Cu (fcc), 3.01 per nm²", "O at the Σ3 (111)[1-10] symmetric tilt boundary of Cu (fcc), 3.01 per nm²", "O at the Σ3 (112)[1-10] symmetric tilt boundary of Cu (fcc), 1.6 per nm²", "O at the Σ5 (001) twist boundary of Cu (fcc), 1.56 per nm²", "O at the Σ5 (210)[001] symmetric tilt boundary of Cu (fcc), 3.5 per nm²", "O at the Σ5 (310)[001] symmetric tilt boundary of Cu (fcc), 2.47 per nm²", "O at the Σ7 (111) twist boundary of Cu (fcc), 2.58 per nm²", "O at the Σ7 (321)[-111] symmetric tilt boundary of Cu (fcc), 4.18 per nm²", "O at the Σ9 (111)/(-1-15)[1-10] asymmetric tilt boundary of Cu (fcc), 3.01 per nm²", "O at the Σ9 (114)[1-10] symmetric tilt boundary of Cu (fcc), 3.69 per nm²", "O at the Σ9 (221)[1-10] symmetric tilt boundary of Cu (fcc), 2.61 per nm²", "O as an interstitial at the (011) twin boundary of NiSi (MnP type), 1.51 per nm²", "O as an interstitial at the (011) twin boundary of TiSi2 (C54), 3.53 per nm²", "O as an interstitial at the (101) twin boundary of NiSi (MnP type), 0.99 per nm²", "O as an interstitial at the (101) twin boundary of TiSi2 (C54), 2.49 per nm²", "O as an interstitial at the (101)[010] symmetric tilt boundary of CuAl2 (θ phase), 4.34 per nm²", "O as an interstitial at the (110) twin boundary of NiSi (MnP type), 1.47 per nm²", "O as an interstitial at the (111) twin boundary of NiSi (MnP type), 2.63 per nm²", "O as an interstitial at the (112)[1-10] symmetric tilt boundary of CuAl2 (θ phase), 1.21 per nm²", "O as an interstitial at the (112)[1-10] symmetric tilt boundary of MoSi2 (C11b), 1.22 per nm²", "O as an interstitial at the (113) twin boundary of TiSi2 (C54), 2.79 per nm²", "O as an interstitial at the (131) twin boundary of TiSi2 (C54), 2.74 per nm²", "O as an interstitial at the (211) twin boundary of CuAl2 (θ phase), 2.71 per nm²", "O as an interstitial at the Σ11 (113)[1-10] symmetric tilt boundary of Al3Sc (L12), 1.81 per nm²", "O as an interstitial at the Σ3 (111)[1-10] symmetric tilt boundary of NiAl (CsCl type), 3.52 per nm²", "O as an interstitial at the Σ3 (111)[1-10] symmetric tilt boundary of RuAl (CsCl type), 3.24 per nm²", "O as an interstitial at the Σ3 (112)[1-10] symmetric tilt boundary of Al3Sc (L12), 1.22 per nm²", "O as an interstitial at the Σ3 (112)[1-10] symmetric tilt boundary of CoSi2 (fluorite), 0.96 per nm²", "O as an interstitial at the Σ3 (112)[1-10] symmetric tilt boundary of NiAl (CsCl type), 2.49 per nm²", "O as an interstitial at the Σ3 (112)[1-10] symmetric tilt boundary of RuAl (CsCl type), 2.29 per nm²", "O as an interstitial at the Σ5 (210)[001] symmetric tilt boundary of Al3Sc (L12), 2.68 per nm²", "O as an interstitial at the Σ5 (210)[001] symmetric tilt boundary of NiAl (CsCl type), 2.73 per nm²", "O as an interstitial at the Σ5 (210)[001] symmetric tilt boundary of RuAl (CsCl type), 2.51 per nm²", "O as an interstitial at the Σ5 (310)[001] symmetric tilt boundary of Al3Sc (L12), 1.89 per nm²", "O as an interstitial at the Σ5 (310)[001] symmetric tilt boundary of CoSi2 (fluorite), 1.12 per nm²", "O as an interstitial at the Σ5 (310)[001] symmetric tilt boundary of CuAl2 (θ phase), 2.2 per nm²", "O as an interstitial at the Σ5 (310)[001] symmetric tilt boundary of NiAl (CsCl type), 3.86 per nm²", "O as an interstitial at the Σ5 (310)[001] symmetric tilt boundary of RuAl (CsCl type), 3.55 per nm²", "O as an interstitial at the Σ7 (321)[-111] symmetric tilt boundary of NiAl (CsCl type), 3.26 per nm²", "O as an interstitial at the Σ7 (321)[-111] symmetric tilt boundary of RuAl (CsCl type), 3.0 per nm²", "O as an interstitial at the Σ9 (221)[1-10] symmetric tilt boundary of CoSi2 (fluorite), 0.79 per nm²", "O as an interstitial at the Σ9 (221)[1-10] symmetric tilt boundary of NiAl (CsCl type), 4.06 per nm²", "O as an interstitial at the Σ9 (221)[1-10] symmetric tilt boundary of RuAl (CsCl type), 3.75 per nm²", "O at the (10-11)[1-210] symmetric tilt boundary of Ru (hcp), 2.53 per nm²", "O at the (10-12)[1-210] symmetric tilt boundary of Ru (hcp), 2.92 per nm²", "O at the (10-13)[1-210] symmetric tilt boundary of Ru (hcp), 2.25 per nm²", "O at the (11-21)[1-100] symmetric tilt boundary of Ru (hcp), 2.39 per nm²", "O at the (11-22)[1-100] symmetric tilt boundary of Ru (hcp), 4.23 per nm²", "O at the (11-23)[1-100] symmetric tilt boundary of Ru (hcp), 3.63 per nm²", "O at the (11-24)[1-100] symmetric tilt boundary of Ru (hcp), 3.1 per nm²", "O at the (20-21)[1-210] symmetric tilt boundary of Ru (hcp), 4.18 per nm²", "O at the (21-31) twin boundary of Ru (hcp), 3.21 per nm²", "O at the Σ11 (113)[1-10] symmetric tilt boundary of Al (fcc), 2.52 per nm²", "O at the Σ11 (113)[1-10] symmetric tilt boundary of Mo (bcc), 3.04 per nm²", "O at the Σ11 (113)[1-10] symmetric tilt boundary of Rh (fcc), 2.78 per nm²", "O at the Σ11 (332)[1-10] symmetric tilt boundary of Mo (bcc), 4.3 per nm²", "O at the Σ13 (431)[-111] symmetric tilt boundary of Mo (bcc), 3.95 per nm²", "O at the Σ13 (510)[001] symmetric tilt boundary of Mo (bcc), 3.95 per nm²", "O at the Σ17 (530)[001] symmetric tilt boundary of Mo (bcc), 3.46 per nm²", "O at the Σ19 (116)[1-10] symmetric tilt boundary of Mo (bcc), 3.27 per nm²", "O at the Σ3 (110) twist boundary of Mo (bcc), 2.37 per nm²", "O at the Σ3 (111)[1-10] symmetric tilt boundary of Al (fcc), 2.89 per nm²", "O at the Σ3 (111)[1-10] symmetric tilt boundary of Mo (bcc), 2.91 per nm²", "O at the Σ3 (111)[1-10] symmetric tilt boundary of Rh (fcc), 3.2 per nm²", "O at the Σ3 (112)[1-10] symmetric tilt boundary of Al (fcc), 2.56 per nm²", "O at the Σ3 (112)[1-10] symmetric tilt boundary of Mo (bcc), 2.74 per nm²", "O at the Σ3 (112)[1-10] symmetric tilt boundary of Rh (fcc), 2.83 per nm²", "O at the Σ5 (001) twist boundary of Al (fcc), 2.51 per nm²", "O at the Σ5 (001) twist boundary of Mo (bcc), 2.01 per nm²", "O at the Σ5 (001) twist boundary of Rh (fcc), 2.77 per nm²", "O at the Σ5 (210)[001] symmetric tilt boundary of Al (fcc), 2.8 per nm²", "O at the Σ5 (210)[001] symmetric tilt boundary of Mo (bcc), 1.13 per nm²", "O at the Σ5 (210)[001] symmetric tilt boundary of Rh (fcc), 3.1 per nm²", "O at the Σ5 (310)[001] symmetric tilt boundary of Al (fcc), 3.96 per nm²", "O at the Σ5 (310)[001] symmetric tilt boundary of Ir (fcc), 1.07 per nm²", "O at the Σ5 (310)[001] symmetric tilt boundary of Mo (bcc), 3.19 per nm²", "O at the Σ5 (310)[001] symmetric tilt boundary of Rh (fcc), 4.38 per nm²", "O at the Σ7 (0001) twist boundary of Ru (hcp), 2.26 per nm²", "O at the Σ7 (21-30)[0001] symmetric tilt boundary of Ru (hcp), 3.28 per nm²", "O at the Σ7 (321)[-111] symmetric tilt boundary of Mo (bcc), 2.69 per nm²", "O at the Σ7 (321)[-111] symmetric tilt boundary of Rh (fcc), 3.7 per nm²", "O at the Σ9 (114)[1-10] symmetric tilt boundary of Mo (bcc), 2.37 per nm²", "O at the Σ9 (114)[1-10] symmetric tilt boundary of Rh (fcc), 3.26 per nm²", "O at the Σ9 (221)[1-10] symmetric tilt boundary of Mo (bcc), 3.36 per nm²", "O at the Σ9 (221)[1-10] symmetric tilt boundary of Rh (fcc), 2.31 per nm²"], "about": "Landauer transmission from plane-wave DFT, in r²SCAN, PBEsol and LAK (the meta-GGA of Lebeda, Aschebrock and Kümmel), across one flat, ordered boundary that r²SCAN relaxed from potentials' proposals. The resistance leaves out the perfect crystals' ballistic one. We found no usable measurement of what a known amount of an impurity adds to a boundary's resistance. On elemental metals' clean boundaries this method missed its lab check, as in earlier studies, since real polycrystals resisted up to several times as much. The guests are an ordered array, relaxed from the lowest site that a dilute search found."}, {"for": ["O at the Σ11 (113)[1-10] symmetric tilt boundary of Ir (fcc), 2.72 per nm²", "O at the Σ13 (510)[001] symmetric tilt boundary of W (bcc), 3.91 per nm²", "O at the Σ17 (530)[001] symmetric tilt boundary of W (bcc), 3.42 per nm²", "O at the Σ19 (116)[1-10] symmetric tilt boundary of W (bcc), 3.23 per nm²", "O at the Σ3 (111)[1-10] symmetric tilt boundary of Ir (fcc), 3.12 per nm²", "O at the Σ3 (111)[1-10] symmetric tilt boundary of W (bcc), 2.87 per nm²", "O at the Σ3 (112)[1-10] symmetric tilt boundary of Ir (fcc), 2.76 per nm²", "O at the Σ3 (112)[1-10] symmetric tilt boundary of W (bcc), 2.71 per nm²", "O at the Σ5 (001) twist boundary of Ir (fcc), 2.71 per nm²", "O at the Σ5 (210)[001] symmetric tilt boundary of Ir (fcc), 3.03 per nm²", "O at the Σ5 (210)[001] symmetric tilt boundary of W (bcc), 1.11 per nm²", "O at the Σ5 (310)[001] symmetric tilt boundary of W (bcc), 3.15 per nm²", "O at the Σ7 (321)[-111] symmetric tilt boundary of Ir (fcc), 3.62 per nm²", "O at the Σ7 (321)[-111] symmetric tilt boundary of W (bcc), 2.66 per nm²", "O at the Σ9 (114)[1-10] symmetric tilt boundary of Ir (fcc), 3.19 per nm²", "O at the Σ9 (114)[1-10] symmetric tilt boundary of W (bcc), 2.35 per nm²", "O at the Σ9 (221)[1-10] symmetric tilt boundary of Ir (fcc), 2.25 per nm²", "O at the Σ9 (221)[1-10] symmetric tilt boundary of W (bcc), 1.11 per nm²"], "about": "Landauer transmission from plane-wave DFT, in r²SCAN, PBEsol, LAK (the meta-GGA of Lebeda, Aschebrock and Kümmel) and PBEsol+SOC (with spin–orbit coupling), across one flat, ordered boundary that r²SCAN relaxed from potentials' proposals. The resistance leaves out the perfect crystals' ballistic one. We found no usable measurement of what a known amount of an impurity adds to a boundary's resistance. On elemental metals' clean boundaries this method missed its lab check, as in earlier studies, since real polycrystals resisted up to several times as much. The guests are an ordered array, relaxed from the lowest site that a dilute search found."}], "members": [{"member": "O at the Σ11 (113)[1-10] symmetric tilt boundary of Cu (fcc), 3.14 per nm²", "note": "The clean boundary has 0.065 fΩ m² in r²SCAN. In r²SCAN and PBEsol and LAK this cell or the clean one lacks the second, refined self-consistent run, so their difference is less sure.", "r²SCAN": 459.0, "PBEsol": 448.0, "LAK": 443.0}, {"member": "O at the Σ11 (332)[1-10] symmetric tilt boundary of Cu (fcc), 3.34 per nm²", "note": "The clean boundary has 0.183 fΩ m² in r²SCAN. In r²SCAN and PBEsol and LAK this cell or the clean one lacks the second, refined self-consistent run, so their difference is less sure.", "r²SCAN": 159.0, "PBEsol": 156.0, "LAK": 157.0}, {"member": "O at the Σ13 (320)[001] symmetric tilt boundary of Cu (fcc), 4.34 per nm²", "note": "The clean boundary has 0.117 fΩ m² in r²SCAN. From its start at the searched site the grains slid by 0.4 Å, and neighbours' distances changed by up to 0.8 Å. So the boundary has changed its form, and the added resistance includes that. In r²SCAN and PBEsol and LAK this cell or the clean one lacks the second, refined self-consistent run, so their difference is less sure.", "r²SCAN": 530.0, "PBEsol": 516.0, "LAK": 531.0}, {"member": "O at the Σ13 (431)[-111] symmetric tilt boundary of Cu (fcc), 3.07 per nm²", "note": "The clean boundary has 0.141 fΩ m² in r²SCAN. In r²SCAN and PBEsol and LAK this cell or the clean one lacks the second, refined self-consistent run, so their difference is less sure.", "r²SCAN": 337.0, "PBEsol": 338.0, "LAK": 327.0}, {"member": "O at the Σ13 (510)[001] symmetric tilt boundary of Cu (fcc), 3.07 per nm²", "note": "The clean boundary has 0.112 fΩ m² in r²SCAN. In r²SCAN and PBEsol and LAK this cell or the clean one lacks the second, refined self-consistent run, so their difference is less sure.", "r²SCAN": 361.0, "PBEsol": 350.0, "LAK": 357.0}, {"member": "O at the Σ17 (410)[001] symmetric tilt boundary of Cu (fcc), 3.79 per nm²", "note": "The clean boundary has 0.129 fΩ m² in r²SCAN. In r²SCAN and PBEsol and LAK this cell or the clean one lacks the second, refined self-consistent run, so their difference is less sure.", "r²SCAN": 416.0, "PBEsol": 402.0, "LAK": 411.0}, {"member": "O at the Σ19 (331)[1-10] symmetric tilt boundary of Cu (fcc), 3.59 per nm²", "note": "The clean boundary has 0.255 fΩ m² in r²SCAN. From its start at the searched site the grains slid by 1.3 Å, and neighbours' distances changed by up to 1.3 Å. So the boundary has changed its form, and the added resistance includes that. In r²SCAN and PBEsol and LAK this cell or the clean one lacks the second, refined self-consistent run, so their difference is less sure.", "r²SCAN": 60.0, "PBEsol": 57.0, "LAK": 57.0}, {"member": "O at the Σ27 (115)[1-10] symmetric tilt boundary of Cu (fcc), 3.01 per nm²", "note": "The clean boundary has 0.121 fΩ m² in r²SCAN. The bicrystal in which it was searched was distorted even in its grains' middles, so thicker grains may have another form. In r²SCAN and PBEsol and LAK this cell or the clean one lacks the second, refined self-consistent run, so their difference is less sure.", "r²SCAN": 197.0, "PBEsol": 194.0, "LAK": 195.0}, {"member": "O at the Σ3 (111)[1-10] symmetric tilt boundary of Cu (fcc), 3.01 per nm²", "note": "The clean boundary has 0.0266 fΩ m² in r²SCAN.", "r²SCAN": 1508.0, "PBEsol": 1372.0, "LAK": 1497.0}, {"member": "O at the Σ3 (112)[1-10] symmetric tilt boundary of Cu (fcc), 1.6 per nm²", "note": "The clean boundary has 0.105 fΩ m² in r²SCAN. In r²SCAN and PBEsol and LAK this cell or the clean one lacks the second, refined self-consistent run, so their difference is less sure.", "r²SCAN": 233.0, "PBEsol": 232.0, "LAK": 229.0}, {"member": "O at the Σ5 (001) twist boundary of Cu (fcc), 1.56 per nm²", "note": "The clean boundary has 0.158 fΩ m² in r²SCAN. In r²SCAN and PBEsol and LAK this cell or the clean one lacks the second, refined self-consistent run, so their difference is less sure.", "r²SCAN": 83.0, "PBEsol": 78.0, "LAK": 87.0}, {"member": "O at the Σ5 (210)[001] symmetric tilt boundary of Cu (fcc), 3.5 per nm²", "note": "The clean boundary has 0.142 fΩ m² in r²SCAN.", "r²SCAN": 331.0, "PBEsol": 322.0, "LAK": 326.0}, {"member": "O at the Σ5 (310)[001] symmetric tilt boundary of Cu (fcc), 2.47 per nm²", "note": "The clean boundary has 0.153 fΩ m² in r²SCAN.", "r²SCAN": 212.0, "PBEsol": 207.0, "LAK": 209.0}, {"member": "O at the Σ7 (111) twist boundary of Cu (fcc), 2.58 per nm²", "note": "The clean boundary has 0.104 fΩ m² in r²SCAN. From its start at the searched site the grains slid by 0.1 Å, and neighbours' distances changed by up to 1.2 Å. So the boundary has changed its form, and the added resistance includes that. In r²SCAN and PBEsol and LAK this cell or the clean one lacks the second, refined self-consistent run, so their difference is less sure.", "r²SCAN": 303.0, "PBEsol": 289.0, "LAK": 306.0}, {"member": "O at the Σ7 (321)[-111] symmetric tilt boundary of Cu (fcc), 4.18 per nm²", "note": "The clean boundary has 0.157 fΩ m² in r²SCAN. From its start at the searched site the grains slid by 0.9 Å, and neighbours' distances changed by up to 0.8 Å. So the boundary has changed its form, and the added resistance includes that. In r²SCAN and PBEsol and LAK this cell or the clean one lacks the second, refined self-consistent run, so their difference is less sure.", "r²SCAN": 338.0, "PBEsol": 325.0, "LAK": 331.0}, {"member": "O at the Σ9 (111)/(-1-15)[1-10] asymmetric tilt boundary of Cu (fcc), 3.01 per nm²", "note": "The clean boundary has 0.143 fΩ m² in r²SCAN. A lower candidate was set aside, since its grains had distorted to their middles or its relaxation hadn't ended. In r²SCAN and PBEsol and LAK this cell or the clean one lacks the second, refined self-consistent run, so their difference is less sure.", "r²SCAN": 254.0, "PBEsol": 248.0, "LAK": 252.0}, {"member": "O at the Σ9 (114)[1-10] symmetric tilt boundary of Cu (fcc), 3.69 per nm²", "note": "The clean boundary has 0.118 fΩ m² in r²SCAN. Few or none of the search's random starts led straight to this form, so a lower one may well exist. In r²SCAN and PBEsol and LAK this cell or the clean one lacks the second, refined self-consistent run, so their difference is less sure.", "r²SCAN": 258.0, "PBEsol": 255.0, "LAK": 249.0}, {"member": "O at the Σ9 (221)[1-10] symmetric tilt boundary of Cu (fcc), 2.61 per nm²", "note": "The clean boundary has 0.248 fΩ m² in r²SCAN.", "r²SCAN": 111.0, "PBEsol": 110.0, "LAK": 110.0}, {"member": "O as an interstitial at the (011) twin boundary of NiSi (MnP type), 1.51 per nm²", "note": "The clean boundary has 1.84 fΩ m² in r²SCAN. In r²SCAN and PBEsol and LAK this cell or the clean one lacks the second, refined self-consistent run, so their difference is less sure.", "r²SCAN": 32.0, "PBEsol": 31.0, "LAK": 32.0}, {"member": "O as an interstitial at the (011) twin boundary of TiSi2 (C54), 3.53 per nm²", "note": "The clean boundary has 0.823 fΩ m² in r²SCAN.", "r²SCAN": 102.0, "PBEsol": 111.0, "LAK": 106.0}, {"member": "O as an interstitial at the (101) twin boundary of NiSi (MnP type), 0.99 per nm²", "note": "The clean boundary has 1.68 fΩ m² in r²SCAN. Few or none of the search's random starts led straight to this form, so a lower one may well exist. In r²SCAN and PBEsol and LAK this cell or the clean one lacks the second, refined self-consistent run, so their difference is less sure.", "r²SCAN": 37.0, "PBEsol": 37.0, "LAK": 38.0}, {"member": "O as an interstitial at the (101) twin boundary of TiSi2 (C54), 2.49 per nm²", "note": "The clean boundary has 0.982 fΩ m² in r²SCAN. In r²SCAN and PBEsol and LAK this cell or the clean one lacks the second, refined self-consistent run, so their difference is less sure.", "r²SCAN": 35.0, "PBEsol": 37.0, "LAK": 35.0}, {"member": "O as an interstitial at the (101)[010] symmetric tilt boundary of CuAl2 (θ phase), 4.34 per nm²", "note": "The clean boundary has 0.67 fΩ m² in r²SCAN. ", "r²SCAN": 50.0, "PBEsol": 42.0, "LAK": 52.0}, {"member": "O as an interstitial at the (110) twin boundary of NiSi (MnP type), 1.47 per nm²", "note": "The clean boundary has 1.17 fΩ m² in r²SCAN. In r²SCAN and PBEsol and LAK this cell or the clean one lacks the second, refined self-consistent run, so their difference is less sure.", "r²SCAN": 45.0, "PBEsol": 44.0, "LAK": 46.0}, {"member": "O as an interstitial at the (111) twin boundary of NiSi (MnP type), 2.63 per nm²", "note": "The clean boundary has 1.55 fΩ m² in r²SCAN. In r²SCAN and PBEsol and LAK this cell or the clean one lacks the second, refined self-consistent run, so their difference is less sure.", "r²SCAN": 19.0, "PBEsol": 16.0, "LAK": 22.0}, {"member": "O as an interstitial at the (112)[1-10] symmetric tilt boundary of CuAl2 (θ phase), 1.21 per nm²", "note": "The clean boundary has 0.588 fΩ m² in r²SCAN. Its disturbed atoms lie in separate layers, or spread over more than 9 Å, so it may include a fault beside the named boundary, and its values are those of the whole. Few or none of the search's random starts led straight to this form, so a lower one may well exist. In r²SCAN and PBEsol and LAK this cell or the clean one lacks the second, refined self-consistent run, so their difference is less sure.", "r²SCAN": 22.0, "PBEsol": 24.0, "LAK": 22.0}, {"member": "O as an interstitial at the (112)[1-10] symmetric tilt boundary of MoSi2 (C11b), 1.22 per nm²", "note": "The clean boundary has 14.8 fΩ m² in r²SCAN. In r²SCAN and PBEsol and LAK this cell or the clean one lacks the second, refined self-consistent run, so their difference is less sure. That matters more in this crystal. In the transmission's longer slab r²SCAN leaves a force of 0.11 eV/Å on a relaxed atom. In r²SCAN, PBEsol and LAK: a crystal has few channels. ", "r²SCAN": -29.0, "PBEsol": -34.0, "LAK": -23.0}, {"member": "O as an interstitial at the (113) twin boundary of TiSi2 (C54), 2.79 per nm²", "note": "The clean boundary has 1.67 fΩ m² in r²SCAN. In r²SCAN and PBEsol and LAK this cell or the clean one lacks the second, refined self-consistent run, so their difference is less sure.", "r²SCAN": 33.0, "PBEsol": 30.0, "LAK": 33.0}, {"member": "O as an interstitial at the (131) twin boundary of TiSi2 (C54), 2.74 per nm²", "note": "The clean boundary has 1.94 fΩ m² in r²SCAN. In r²SCAN and PBEsol and LAK this cell or the clean one lacks the second, refined self-consistent run, so their difference is less sure.", "r²SCAN": -7.0, "PBEsol": -7.0, "LAK": -6.0}, {"member": "O as an interstitial at the (211) twin boundary of CuAl2 (θ phase), 2.71 per nm²", "note": "The clean boundary has 0.914 fΩ m² in r²SCAN. Its disturbed atoms lie in separate layers, or spread over more than 9 Å, so it may include a fault beside the named boundary, and its values are those of the whole. In r²SCAN and PBEsol and LAK this cell or the clean one lacks the second, refined self-consistent run, so their difference is less sure.", "r²SCAN": 9.0, "PBEsol": 10.0, "LAK": 9.0}, {"member": "O as an interstitial at the Σ11 (113)[1-10] symmetric tilt boundary of Al3Sc (L12), 1.81 per nm²", "note": "The clean boundary has 1.74 fΩ m² in r²SCAN. In r²SCAN and PBEsol and LAK this cell or the clean one lacks the second, refined self-consistent run, so their difference is less sure.", "r²SCAN": 0.0, "PBEsol": -2.0, "LAK": 0.0}, {"member": "O as an interstitial at the Σ3 (111)[1-10] symmetric tilt boundary of NiAl (CsCl type), 3.52 per nm²", "note": "The clean boundary has 0.7 fΩ m² in r²SCAN. In r²SCAN and PBEsol and LAK this cell or the clean one lacks the second, refined self-consistent run, so their difference is less sure.", "r²SCAN": 29.0, "PBEsol": 27.0, "LAK": 32.0}, {"member": "O as an interstitial at the Σ3 (111)[1-10] symmetric tilt boundary of RuAl (CsCl type), 3.24 per nm²", "note": "The clean boundary has 1.5 fΩ m² in r²SCAN. In r²SCAN and PBEsol and LAK this cell or the clean one lacks the second, refined self-consistent run, so their difference is less sure.", "r²SCAN": -23.0, "PBEsol": -24.0, "LAK": -21.0}, {"member": "O as an interstitial at the Σ3 (112)[1-10] symmetric tilt boundary of Al3Sc (L12), 1.22 per nm²", "note": "The clean boundary has 1.78 fΩ m² in r²SCAN. In r²SCAN and PBEsol and LAK this cell or the clean one lacks the second, refined self-consistent run, so their difference is less sure. In the transmission's longer slab r²SCAN leaves a force of 0.10 eV/Å on a relaxed atom.", "r²SCAN": -1.0, "PBEsol": 1.0, "LAK": -1.0}, {"member": "O as an interstitial at the Σ3 (112)[1-10] symmetric tilt boundary of CoSi2 (fluorite), 0.96 per nm²", "note": "The clean boundary has 1.71 fΩ m² in r²SCAN. In r²SCAN and PBEsol and LAK this cell or the clean one lacks the second, refined self-consistent run, so their difference is less sure.", "r²SCAN": 11.0, "PBEsol": 12.0, "LAK": 12.0}, {"member": "O as an interstitial at the Σ3 (112)[1-10] symmetric tilt boundary of NiAl (CsCl type), 2.49 per nm²", "note": "The clean boundary has 0.29 fΩ m² in r²SCAN.", "r²SCAN": 91.0, "PBEsol": 88.0, "LAK": 91.0}, {"member": "O as an interstitial at the Σ3 (112)[1-10] symmetric tilt boundary of RuAl (CsCl type), 2.29 per nm²", "note": "The clean boundary has 0.655 fΩ m² in r²SCAN.", "r²SCAN": 46.0, "PBEsol": 41.0, "LAK": 50.0}, {"member": "O as an interstitial at the Σ5 (210)[001] symmetric tilt boundary of Al3Sc (L12), 2.68 per nm²", "note": "The clean boundary has 1.54 fΩ m² in r²SCAN. In r²SCAN and PBEsol and LAK this cell or the clean one lacks the second, refined self-consistent run, so their difference is less sure.", "r²SCAN": 39.0, "PBEsol": 38.0, "LAK": 40.0}, {"member": "O as an interstitial at the Σ5 (210)[001] symmetric tilt boundary of NiAl (CsCl type), 2.73 per nm²", "note": "The clean boundary has 0.817 fΩ m² in r²SCAN. In r²SCAN and PBEsol and LAK this cell or the clean one lacks the second, refined self-consistent run, so their difference is less sure.", "r²SCAN": 16.0, "PBEsol": 14.0, "LAK": 18.0}, {"member": "O as an interstitial at the Σ5 (210)[001] symmetric tilt boundary of RuAl (CsCl type), 2.51 per nm²", "note": "The clean boundary has 1.81 fΩ m² in r²SCAN. In r²SCAN and PBEsol and LAK this cell or the clean one lacks the second, refined self-consistent run, so their difference is less sure. In the transmission's longer slab r²SCAN leaves a force of 0.16 eV/Å on a relaxed atom.", "r²SCAN": 15.0, "PBEsol": 11.0, "LAK": 18.0}, {"member": "O as an interstitial at the Σ5 (310)[001] symmetric tilt boundary of Al3Sc (L12), 1.89 per nm²", "note": "The clean boundary has 1.79 fΩ m² in r²SCAN. In r²SCAN and PBEsol and LAK this cell or the clean one lacks the second, refined self-consistent run, so their difference is less sure.", "r²SCAN": 12.0, "PBEsol": 12.0, "LAK": 13.0}, {"member": "O as an interstitial at the Σ5 (310)[001] symmetric tilt boundary of CoSi2 (fluorite), 1.12 per nm²", "note": "The clean boundary has 2.35 fΩ m² in r²SCAN. Few or none of the search's random starts led straight to this form, so a lower one may well exist. In r²SCAN and PBEsol and LAK this cell or the clean one lacks the second, refined self-consistent run, so their difference is less sure.", "r²SCAN": -2.0, "PBEsol": -2.0, "LAK": -2.0}, {"member": "O as an interstitial at the Σ5 (310)[001] symmetric tilt boundary of CuAl2 (θ phase), 2.2 per nm²", "note": "The clean boundary has 0.502 fΩ m² in r²SCAN. Its disturbed atoms lie in separate layers, or spread over more than 9 Å, so it may include a fault beside the named boundary, and its values are those of the whole. In r²SCAN and PBEsol and LAK this cell or the clean one lacks the second, refined self-consistent run, so their difference is less sure.", "r²SCAN": 54.0, "PBEsol": 64.0, "LAK": 53.0}, {"member": "O as an interstitial at the Σ5 (310)[001] symmetric tilt boundary of NiAl (CsCl type), 3.86 per nm²", "note": "The clean boundary has 0.575 fΩ m² in r²SCAN. From its start at the searched site the grains slid by 0.4 Å, and neighbours' distances changed by up to 0.4 Å. So the boundary has changed its form, and the added resistance includes that.", "r²SCAN": 72.0, "PBEsol": 73.0, "LAK": 71.0}, {"member": "O as an interstitial at the Σ5 (310)[001] symmetric tilt boundary of RuAl (CsCl type), 3.55 per nm²", "note": "The clean boundary has 2.38 fΩ m² in r²SCAN. In the transmission's longer slab r²SCAN leaves a force of 0.12 eV/Å on a relaxed atom.", "r²SCAN": 24.0, "PBEsol": 19.0, "LAK": 30.0}, {"member": "O as an interstitial at the Σ7 (321)[-111] symmetric tilt boundary of NiAl (CsCl type), 3.26 per nm²", "note": "The clean boundary has 0.739 fΩ m² in r²SCAN. From its start at the searched site the grains slid by 0.9 Å, and neighbours' distances changed by up to 0.8 Å. So the boundary has changed its form, and the added resistance includes that. In r²SCAN and PBEsol and LAK this cell or the clean one lacks the second, refined self-consistent run, so their difference is less sure.", "r²SCAN": 28.0, "PBEsol": 27.0, "LAK": 26.0}, {"member": "O as an interstitial at the Σ7 (321)[-111] symmetric tilt boundary of RuAl (CsCl type), 3.0 per nm²", "note": "The clean boundary has 1.12 fΩ m² in r²SCAN. In r²SCAN and PBEsol and LAK this cell or the clean one lacks the second, refined self-consistent run, so their difference is less sure.", "r²SCAN": 3.0, "PBEsol": 3.0, "LAK": 3.0}, {"member": "O as an interstitial at the Σ9 (221)[1-10] symmetric tilt boundary of CoSi2 (fluorite), 0.79 per nm²", "note": "The clean boundary has 1.98 fΩ m² in r²SCAN. In r²SCAN and PBEsol and LAK this cell or the clean one lacks the second, refined self-consistent run, so their difference is less sure.", "r²SCAN": -5.0, "PBEsol": -6.0, "LAK": -5.0}, {"member": "O as an interstitial at the Σ9 (221)[1-10] symmetric tilt boundary of NiAl (CsCl type), 4.06 per nm²", "note": "The clean boundary has 1.11 fΩ m² in r²SCAN. Few or none of the search's random starts led straight to this form, so a lower one may well exist. In r²SCAN and PBEsol and LAK this cell or the clean one lacks the second, refined self-consistent run, so their difference is less sure.", "r²SCAN": 1.0, "PBEsol": 0.0, "LAK": 1.0}, {"member": "O as an interstitial at the Σ9 (221)[1-10] symmetric tilt boundary of RuAl (CsCl type), 3.75 per nm²", "note": "The clean boundary has 0.85 fΩ m² in r²SCAN. In r²SCAN and PBEsol and LAK this cell or the clean one lacks the second, refined self-consistent run, so their difference is less sure.", "r²SCAN": 43.0, "PBEsol": 38.0, "LAK": 45.0}, {"member": "O at the (10-11)[1-210] symmetric tilt boundary of Ru (hcp), 2.53 per nm²", "note": "The clean boundary has 0.284 fΩ m² in r²SCAN. In r²SCAN and PBEsol and LAK this cell or the clean one lacks the second, refined self-consistent run, so their difference is less sure.", "r²SCAN": 81.0, "PBEsol": 83.0, "LAK": 79.0}, {"member": "O at the (10-12)[1-210] symmetric tilt boundary of Ru (hcp), 2.92 per nm²", "note": "The clean boundary has 0.543 fΩ m² in r²SCAN. In the transmission's longer slab r²SCAN leaves a force of 0.12 eV/Å on a relaxed atom.", "r²SCAN": 6.0, "PBEsol": 6.0, "LAK": 6.0}, {"member": "O at the (10-13)[1-210] symmetric tilt boundary of Ru (hcp), 2.25 per nm²", "note": "The clean boundary has 0.318 fΩ m² in r²SCAN. In r²SCAN and PBEsol and LAK this cell or the clean one lacks the second, refined self-consistent run, so their difference is less sure. In the transmission's longer slab r²SCAN leaves a force of 0.15 eV/Å on a relaxed atom.", "r²SCAN": 31.0, "PBEsol": 30.0, "LAK": 33.0}, {"member": "O at the (11-21)[1-100] symmetric tilt boundary of Ru (hcp), 2.39 per nm²", "note": "The clean boundary has 0.396 fΩ m² in r²SCAN.", "r²SCAN": 41.0, "PBEsol": 40.0, "LAK": 42.0}, {"member": "O at the (11-22)[1-100] symmetric tilt boundary of Ru (hcp), 4.23 per nm²", "note": "The clean boundary has 0.392 fΩ m² in r²SCAN. In r²SCAN and PBEsol and LAK this cell or the clean one lacks the second, refined self-consistent run, so their difference is less sure.", "r²SCAN": 59.0, "PBEsol": 59.0, "LAK": 59.0}, {"member": "O at the (11-23)[1-100] symmetric tilt boundary of Ru (hcp), 3.63 per nm²", "note": "The clean boundary has 0.649 fΩ m² in r²SCAN. In r²SCAN and PBEsol and LAK this cell or the clean one lacks the second, refined self-consistent run, so their difference is less sure. In the transmission's longer slab r²SCAN leaves a force of 0.14 eV/Å on a relaxed atom.", "r²SCAN": 6.0, "PBEsol": 6.0, "LAK": 6.0}, {"member": "O at the (11-24)[1-100] symmetric tilt boundary of Ru (hcp), 3.1 per nm²", "note": "The clean boundary has 0.743 fΩ m² in r²SCAN. In r²SCAN and PBEsol and LAK this cell or the clean one lacks the second, refined self-consistent run, so their difference is less sure. In the transmission's longer slab r²SCAN leaves a force of 0.18 eV/Å on a relaxed atom.", "r²SCAN": -19.0, "PBEsol": -19.0, "LAK": -19.0}, {"member": "O at the (20-21)[1-210] symmetric tilt boundary of Ru (hcp), 4.18 per nm²", "note": "The clean boundary has 0.466 fΩ m² in r²SCAN. In r²SCAN and PBEsol and LAK this cell or the clean one lacks the second, refined self-consistent run, so their difference is less sure. In the transmission's longer slab r²SCAN leaves a force of 0.15 eV/Å on a relaxed atom.", "r²SCAN": 31.0, "PBEsol": 28.0, "LAK": 33.0}, {"member": "O at the (21-31) twin boundary of Ru (hcp), 3.21 per nm²", "note": "The clean boundary has 0.767 fΩ m² in r²SCAN. In r²SCAN and PBEsol and LAK this cell or the clean one lacks the second, refined self-consistent run, so their difference is less sure.", "r²SCAN": 26.0, "PBEsol": 26.0, "LAK": 27.0}, {"member": "O at the Σ11 (113)[1-10] symmetric tilt boundary of Al (fcc), 2.52 per nm²", "note": "The clean boundary has 0.347 fΩ m² in r²SCAN. In r²SCAN and PBEsol and LAK this cell or the clean one lacks the second, refined self-consistent run, so their difference is less sure.", "r²SCAN": 26.0, "PBEsol": 34.0, "LAK": 25.0}, {"member": "O at the Σ11 (113)[1-10] symmetric tilt boundary of Ir (fcc), 2.72 per nm²", "note": "The clean boundary has 0.286 fΩ m² in r²SCAN. In PBEsol+SOC this cell or the clean one lacks the second, refined self-consistent run, so their difference is less sure.", "r²SCAN": 63.0, "PBEsol": 63.0, "LAK": 63.0, "PBEsol+SOC": 49.0}, {"member": "O at the Σ11 (113)[1-10] symmetric tilt boundary of Mo (bcc), 3.04 per nm²", "note": "The clean boundary has 0.858 fΩ m² in r²SCAN. In r²SCAN and PBEsol and LAK this cell or the clean one lacks the second, refined self-consistent run, so their difference is less sure. In the transmission's longer slab r²SCAN leaves a force of 0.16 eV/Å on a relaxed atom.", "r²SCAN": 26.0, "PBEsol": 24.0, "LAK": 26.0}, {"member": "O at the Σ11 (113)[1-10] symmetric tilt boundary of Rh (fcc), 2.78 per nm²", "note": "The clean boundary has 0.194 fΩ m² in r²SCAN.", "r²SCAN": 51.0, "PBEsol": 47.0, "LAK": 56.0}, {"member": "O at the Σ11 (332)[1-10] symmetric tilt boundary of Mo (bcc), 4.3 per nm²", "note": "The clean boundary has 0.914 fΩ m² in r²SCAN. In r²SCAN and PBEsol and LAK this cell or the clean one lacks the second, refined self-consistent run, so their difference is less sure. In the transmission's longer slab r²SCAN leaves a force of 0.15 eV/Å on a relaxed atom.", "r²SCAN": 44.0, "PBEsol": 41.0, "LAK": 48.0}, {"member": "O at the Σ13 (431)[-111] symmetric tilt boundary of Mo (bcc), 3.95 per nm²", "note": "The clean boundary has 0.811 fΩ m² in r²SCAN. In r²SCAN and PBEsol and LAK this cell or the clean one lacks the second, refined self-consistent run, so their difference is less sure. In the transmission's longer slab r²SCAN leaves a force of 0.12 eV/Å on a relaxed atom.", "r²SCAN": 16.0, "PBEsol": 15.0, "LAK": 16.0}, {"member": "O at the Σ13 (510)[001] symmetric tilt boundary of Mo (bcc), 3.95 per nm²", "note": "The clean boundary has 0.588 fΩ m² in r²SCAN. From its start at the searched site the grains slid by 0.4 Å, and neighbours' distances changed by up to 0.2 Å. So the boundary has changed its form, and the added resistance includes that. In r²SCAN and PBEsol and LAK this cell or the clean one lacks the second, refined self-consistent run, so their difference is less sure.", "r²SCAN": 75.0, "PBEsol": 73.0, "LAK": 78.0}, {"member": "O at the Σ13 (510)[001] symmetric tilt boundary of W (bcc), 3.91 per nm²", "note": "The clean boundary has 0.788 fΩ m² in r²SCAN. In r²SCAN and PBEsol and LAK and PBEsol+SOC this cell or the clean one lacks the second, refined self-consistent run, so their difference is less sure.", "r²SCAN": 94.0, "PBEsol": 82.0, "LAK": 108.0, "PBEsol+SOC": 79.0}, {"member": "O at the Σ17 (530)[001] symmetric tilt boundary of Mo (bcc), 3.46 per nm²", "note": "The clean boundary has 0.86 fΩ m² in r²SCAN. From its start at the searched site the grains slid by 0.2 Å, and neighbours' distances changed by up to 0.8 Å. So the boundary has changed its form, and the added resistance includes that. In r²SCAN and PBEsol and LAK this cell or the clean one lacks the second, refined self-consistent run, so their difference is less sure.", "r²SCAN": 26.0, "PBEsol": 27.0, "LAK": 23.0}, {"member": "O at the Σ17 (530)[001] symmetric tilt boundary of W (bcc), 3.42 per nm²", "note": "The clean boundary has 1.55 fΩ m² in r²SCAN. From its start at the searched site the grains slid by 0.9 Å, and neighbours' distances changed by up to 1.2 Å. So the boundary has changed its form, and the added resistance includes that. The methods differ by more than twofold on what the guest adds, so its size is unsettled. In r²SCAN and PBEsol and LAK and PBEsol+SOC this cell or the clean one lacks the second, refined self-consistent run, so their difference is less sure. In the transmission's longer slab r²SCAN leaves a force of 0.12 eV/Å on a relaxed atom.", "r²SCAN": -14.0, "PBEsol": -11.0, "LAK": -14.0, "PBEsol+SOC": -5.0}, {"member": "O at the Σ19 (116)[1-10] symmetric tilt boundary of Mo (bcc), 3.27 per nm²", "note": "The clean boundary has 0.851 fΩ m² in r²SCAN. In r²SCAN and PBEsol and LAK this cell or the clean one lacks the second, refined self-consistent run, so their difference is less sure.", "r²SCAN": 21.0, "PBEsol": 23.0, "LAK": 19.0}, {"member": "O at the Σ19 (116)[1-10] symmetric tilt boundary of W (bcc), 3.23 per nm²", "note": "The clean boundary has 1.3 fΩ m² in r²SCAN. The methods differ by more than twofold on what the guest adds, so its size is unsettled. In r²SCAN and PBEsol and LAK and PBEsol+SOC this cell or the clean one lacks the second, refined self-consistent run, so their difference is less sure. In the transmission's longer slab r²SCAN leaves a force of 0.12 eV/Å on a relaxed atom.", "r²SCAN": 1.0, "PBEsol": 6.0, "LAK": -7.0, "PBEsol+SOC": 14.0}, {"member": "O at the Σ3 (110) twist boundary of Mo (bcc), 2.37 per nm²", "note": "The clean boundary has 0.76 fΩ m² in r²SCAN. In r²SCAN and PBEsol and LAK this cell or the clean one lacks the second, refined self-consistent run, so their difference is less sure.", "r²SCAN": 25.0, "PBEsol": 22.0, "LAK": 28.0}, {"member": "O at the Σ3 (111)[1-10] symmetric tilt boundary of Al (fcc), 2.89 per nm²", "note": "The clean boundary has 0.136 fΩ m² in r²SCAN. In r²SCAN the guest hardly binds to this boundary, if at all, so it wouldn't gather there. Its site lies 1.7 Å from the plane. In r²SCAN and PBEsol and LAK this cell or the clean one lacks the second, refined self-consistent run, so their difference is less sure.", "r²SCAN": 108.0, "PBEsol": 96.0, "LAK": 119.0}, {"member": "O at the Σ3 (111)[1-10] symmetric tilt boundary of Ir (fcc), 3.12 per nm²", "note": "The clean boundary has 0.0979 fΩ m² in r²SCAN. In r²SCAN and PBEsol and LAK and PBEsol+SOC this cell or the clean one lacks the second, refined self-consistent run, so their difference is less sure.", "r²SCAN": 301.0, "PBEsol": 301.0, "LAK": 308.0, "PBEsol+SOC": 213.0}, {"member": "O at the Σ3 (111)[1-10] symmetric tilt boundary of Mo (bcc), 2.91 per nm²", "note": "The clean boundary has 0.783 fΩ m² in r²SCAN. In r²SCAN: the program didn't reach its target for the k-points.", "r²SCAN": -1.0, "PBEsol": -1.0, "LAK": 1.0}, {"member": "O at the Σ3 (111)[1-10] symmetric tilt boundary of Rh (fcc), 3.2 per nm²", "note": "The clean boundary has 0.0736 fΩ m² in r²SCAN. In r²SCAN the guest hardly binds to this boundary, if at all, so it wouldn't gather there. Its site lies 1.6 Å from the plane. In r²SCAN and PBEsol and LAK this cell or the clean one lacks the second, refined self-consistent run, so their difference is less sure.", "r²SCAN": 289.0, "PBEsol": 261.0, "LAK": 335.0}, {"member": "O at the Σ3 (111)[1-10] symmetric tilt boundary of W (bcc), 2.87 per nm²", "note": "The clean boundary has 1.47 fΩ m² in r²SCAN. The dilute search set a lower form aside, since the host changed in it or the guest left. The methods differ by more than twofold on what the guest adds, so its size is unsettled. In r²SCAN and PBEsol and LAK and PBEsol+SOC this cell or the clean one lacks the second, refined self-consistent run, so their difference is less sure.", "r²SCAN": -13.0, "PBEsol": -17.0, "LAK": -11.0, "PBEsol+SOC": -6.0}, {"member": "O at the Σ3 (112)[1-10] symmetric tilt boundary of Al (fcc), 2.56 per nm²", "note": "The clean boundary has 0.339 fΩ m² in r²SCAN. In r²SCAN and PBEsol and LAK this cell or the clean one lacks the second, refined self-consistent run, so their difference is less sure.", "r²SCAN": 42.0, "PBEsol": 46.0, "LAK": 41.0}, {"member": "O at the Σ3 (112)[1-10] symmetric tilt boundary of Ir (fcc), 2.76 per nm²", "note": "The clean boundary has 0.575 fΩ m² in r²SCAN. In r²SCAN and PBEsol and LAK and PBEsol+SOC this cell or the clean one lacks the second, refined self-consistent run, so their difference is less sure.", "r²SCAN": -2.0, "PBEsol": -3.0, "LAK": -1.0, "PBEsol+SOC": -4.0}, {"member": "O at the Σ3 (112)[1-10] symmetric tilt boundary of Mo (bcc), 2.74 per nm²", "note": "The clean boundary has 0.66 fΩ m² in r²SCAN. In r²SCAN and PBEsol and LAK this cell or the clean one lacks the second, refined self-consistent run, so their difference is less sure. In the transmission's longer slab r²SCAN leaves a force of 0.13 eV/Å on a relaxed atom.", "r²SCAN": 29.0, "PBEsol": 26.0, "LAK": 32.0}, {"member": "O at the Σ3 (112)[1-10] symmetric tilt boundary of Rh (fcc), 2.83 per nm²", "note": "The clean boundary has 0.367 fΩ m² in r²SCAN. From its start at the searched site the grains slid by 0.5 Å, and neighbours' distances changed by up to 0.6 Å. So the boundary has changed its form, and the added resistance includes that. The methods differ by more than twofold on what the guest adds, so its size is unsettled. In r²SCAN and PBEsol and LAK this cell or the clean one lacks the second, refined self-consistent run, so their difference is less sure.", "r²SCAN": 9.0, "PBEsol": 3.0, "LAK": 16.0}, {"member": "O at the Σ3 (112)[1-10] symmetric tilt boundary of W (bcc), 2.71 per nm²", "note": "The clean boundary has 0.995 fΩ m² in r²SCAN. In r²SCAN and PBEsol and LAK and PBEsol+SOC this cell or the clean one lacks the second, refined self-consistent run, so their difference is less sure. In the transmission's longer slab r²SCAN leaves a force of 0.12 eV/Å on a relaxed atom.", "r²SCAN": 21.0, "PBEsol": 20.0, "LAK": 18.0, "PBEsol+SOC": 16.0}, {"member": "O at the Σ5 (001) twist boundary of Al (fcc), 2.51 per nm²", "note": "The clean boundary has 0.282 fΩ m² in r²SCAN. From its start at the searched site the grains slid by 0.4 Å, and neighbours' distances changed by up to 0.3 Å. So the boundary has changed its form, and the added resistance includes that. In r²SCAN and PBEsol and LAK this cell or the clean one lacks the second, refined self-consistent run, so their difference is less sure.", "r²SCAN": 33.0, "PBEsol": 50.0, "LAK": 29.0}, {"member": "O at the Σ5 (001) twist boundary of Ir (fcc), 2.71 per nm²", "note": "The clean boundary has 0.604 fΩ m² in r²SCAN. In r²SCAN and PBEsol and LAK and PBEsol+SOC this cell or the clean one lacks the second, refined self-consistent run, so their difference is less sure.", "r²SCAN": 33.0, "PBEsol": 30.0, "LAK": 36.0, "PBEsol+SOC": 30.0}, {"member": "O at the Σ5 (001) twist boundary of Mo (bcc), 2.01 per nm²", "note": "The clean boundary has 1.12 fΩ m² in r²SCAN. In r²SCAN and PBEsol and LAK this cell or the clean one lacks the second, refined self-consistent run, so their difference is less sure. In the transmission's longer slab r²SCAN leaves a force of 0.12 eV/Å on a relaxed atom.", "r²SCAN": 26.0, "PBEsol": 25.0, "LAK": 27.0}, {"member": "O at the Σ5 (001) twist boundary of Rh (fcc), 2.77 per nm²", "note": "The clean boundary has 0.398 fΩ m² in r²SCAN. In r²SCAN and PBEsol and LAK this cell or the clean one lacks the second, refined self-consistent run, so their difference is less sure.", "r²SCAN": 1.0, "PBEsol": -2.0, "LAK": 4.0}, {"member": "O at the Σ5 (210)[001] symmetric tilt boundary of Al (fcc), 2.8 per nm²", "note": "The clean boundary has 0.437 fΩ m² in r²SCAN. In r²SCAN and PBEsol and LAK this cell or the clean one lacks the second, refined self-consistent run, so their difference is less sure.", "r²SCAN": 34.0, "PBEsol": 36.0, "LAK": 35.0}, {"member": "O at the Σ5 (210)[001] symmetric tilt boundary of Ir (fcc), 3.03 per nm²", "note": "The clean boundary has 0.458 fΩ m² in r²SCAN. From its start at the searched site the grains slid by 0.5 Å, and neighbours' distances changed by up to 0.6 Å. So the boundary has changed its form, and the added resistance includes that. In PBEsol+SOC this cell or the clean one lacks the second, refined self-consistent run, so their difference is less sure.", "r²SCAN": 46.0, "PBEsol": 43.0, "LAK": 47.0, "PBEsol+SOC": 40.0}, {"member": "O at the Σ5 (210)[001] symmetric tilt boundary of Mo (bcc), 1.13 per nm²", "note": "The clean boundary has 0.946 fΩ m² in r²SCAN. In r²SCAN and PBEsol and LAK this cell or the clean one lacks the second, refined self-consistent run, so their difference is less sure.", "r²SCAN": -2.0, "PBEsol": -3.0, "LAK": -2.0}, {"member": "O at the Σ5 (210)[001] symmetric tilt boundary of Rh (fcc), 3.1 per nm²", "note": "The clean boundary has 0.309 fΩ m² in r²SCAN. In r²SCAN and PBEsol and LAK this cell or the clean one lacks the second, refined self-consistent run, so their difference is less sure. In the transmission's longer slab r²SCAN leaves a force of 0.12 eV/Å on a relaxed atom.", "r²SCAN": 36.0, "PBEsol": 30.0, "LAK": 41.0}, {"member": "O at the Σ5 (210)[001] symmetric tilt boundary of W (bcc), 1.11 per nm²", "note": "The clean boundary has 1.42 fΩ m² in r²SCAN. In r²SCAN and PBEsol and LAK and PBEsol+SOC this cell or the clean one lacks the second, refined self-consistent run, so their difference is less sure. In the transmission's longer slab r²SCAN leaves a force of 0.14 eV/Å on a relaxed atom.", "r²SCAN": 0.0, "PBEsol": -1.0, "LAK": 4.0, "PBEsol+SOC": 0.0}, {"member": "O at the Σ5 (310)[001] symmetric tilt boundary of Al (fcc), 3.96 per nm²", "note": "The clean boundary has 0.345 fΩ m² in r²SCAN. In r²SCAN and PBEsol and LAK this cell or the clean one lacks the second, refined self-consistent run, so their difference is less sure.", "r²SCAN": 95.0, "PBEsol": 98.0, "LAK": 96.0}, {"member": "O at the Σ5 (310)[001] symmetric tilt boundary of Ir (fcc), 1.07 per nm²", "note": "The clean boundary has 0.789 fΩ m² in r²SCAN. In r²SCAN and PBEsol and LAK this cell or the clean one lacks the second, refined self-consistent run, so their difference is less sure. In the transmission's longer slab r²SCAN leaves a force of 0.11 eV/Å on a relaxed atom.", "r²SCAN": -5.0, "PBEsol": -6.0, "LAK": -4.0}, {"member": "O at the Σ5 (310)[001] symmetric tilt boundary of Mo (bcc), 3.19 per nm²", "note": "The clean boundary has 0.666 fΩ m² in r²SCAN. In r²SCAN: the program didn't reach its target for the k-points.", "r²SCAN": 52.0, "PBEsol": 54.0, "LAK": 49.0}, {"member": "O at the Σ5 (310)[001] symmetric tilt boundary of Rh (fcc), 4.38 per nm²", "note": "The clean boundary has 0.525 fΩ m² in r²SCAN. From its start at the searched site the grains slid by 0.5 Å, and neighbours' distances changed by up to 0.5 Å. So the boundary has changed its form, and the added resistance includes that. The methods differ by more than twofold on what the guest adds, so its size is unsettled. In r²SCAN and PBEsol and LAK this cell or the clean one lacks the second, refined self-consistent run, so their difference is less sure. In the transmission's longer slab r²SCAN leaves a force of 0.12 eV/Å on a relaxed atom.", "r²SCAN": 7.0, "PBEsol": 3.0, "LAK": 12.0}, {"member": "O at the Σ5 (310)[001] symmetric tilt boundary of W (bcc), 3.15 per nm²", "note": "The clean boundary has 1.13 fΩ m² in r²SCAN. From its start at the searched site the grains slid by 0.6 Å, and neighbours' distances changed by up to 0.2 Å. So the boundary has changed its form, and the added resistance includes that. In r²SCAN and PBEsol and LAK and PBEsol+SOC this cell or the clean one lacks the second, refined self-consistent run, so their difference is less sure.", "r²SCAN": 33.0, "PBEsol": 33.0, "LAK": 32.0, "PBEsol+SOC": 30.0}, {"member": "O at the Σ7 (0001) twist boundary of Ru (hcp), 2.26 per nm²", "note": "The clean boundary has 0.627 fΩ m² in r²SCAN. From its start at the searched site the grains slid by 0.6 Å, and neighbours' distances changed by up to 0.9 Å. So the boundary has changed its form, and the added resistance includes that. In r²SCAN and PBEsol and LAK this cell or the clean one lacks the second, refined self-consistent run, so their difference is less sure.", "r²SCAN": -5.0, "PBEsol": -4.0, "LAK": -5.0}, {"member": "O at the Σ7 (21-30)[0001] symmetric tilt boundary of Ru (hcp), 3.28 per nm²", "note": "The clean boundary has 0.576 fΩ m² in r²SCAN.", "r²SCAN": 28.0, "PBEsol": 26.0, "LAK": 29.0}, {"member": "O at the Σ7 (321)[-111] symmetric tilt boundary of Ir (fcc), 3.62 per nm²", "note": "The clean boundary has 0.755 fΩ m² in r²SCAN. In r²SCAN and PBEsol and LAK and PBEsol+SOC this cell or the clean one lacks the second, refined self-consistent run, so their difference is less sure.", "r²SCAN": 10.0, "PBEsol": 11.0, "LAK": 7.0, "PBEsol+SOC": 12.0}, {"member": "O at the Σ7 (321)[-111] symmetric tilt boundary of Mo (bcc), 2.69 per nm²", "note": "The clean boundary has 0.767 fΩ m² in r²SCAN. In r²SCAN and PBEsol and LAK this cell or the clean one lacks the second, refined self-consistent run, so their difference is less sure. In the transmission's longer slab r²SCAN leaves a force of 0.12 eV/Å on a relaxed atom.", "r²SCAN": 20.0, "PBEsol": 19.0, "LAK": 20.0}, {"member": "O at the Σ7 (321)[-111] symmetric tilt boundary of Rh (fcc), 3.7 per nm²", "note": "The clean boundary has 0.503 fΩ m² in r²SCAN. From its start at the searched site the grains slid by 1.6 Å, and neighbours' distances changed by up to 1.6 Å. So the boundary has changed its form, and the added resistance includes that. In r²SCAN and PBEsol and LAK this cell or the clean one lacks the second, refined self-consistent run, so their difference is less sure.", "r²SCAN": -12.0, "PBEsol": -13.0, "LAK": -9.0}, {"member": "O at the Σ7 (321)[-111] symmetric tilt boundary of W (bcc), 2.66 per nm²", "note": "The clean boundary has 1.17 fΩ m² in r²SCAN. In r²SCAN and PBEsol and LAK and PBEsol+SOC this cell or the clean one lacks the second, refined self-consistent run, so their difference is less sure. In the transmission's longer slab r²SCAN leaves a force of 0.11 eV/Å on a relaxed atom.", "r²SCAN": 39.0, "PBEsol": 33.0, "LAK": 43.0, "PBEsol+SOC": 35.0}, {"member": "O at the Σ9 (114)[1-10] symmetric tilt boundary of Ir (fcc), 3.19 per nm²", "note": "The clean boundary has 0.55 fΩ m² in r²SCAN. Few or none of the search's random starts led straight to this form, so a lower one may well exist. In r²SCAN and PBEsol and LAK and PBEsol+SOC this cell or the clean one lacks the second, refined self-consistent run, so their difference is less sure.", "r²SCAN": 30.0, "PBEsol": 27.0, "LAK": 34.0, "PBEsol+SOC": 26.0}, {"member": "O at the Σ9 (114)[1-10] symmetric tilt boundary of Mo (bcc), 2.37 per nm²", "note": "The clean boundary has 0.891 fΩ m² in r²SCAN. In r²SCAN and PBEsol and LAK this cell or the clean one lacks the second, refined self-consistent run, so their difference is less sure.", "r²SCAN": 12.0, "PBEsol": 14.0, "LAK": 10.0}, {"member": "O at the Σ9 (114)[1-10] symmetric tilt boundary of Rh (fcc), 3.26 per nm²", "note": "The clean boundary has 0.41 fΩ m² in r²SCAN. In r²SCAN and PBEsol and LAK this cell or the clean one lacks the second, refined self-consistent run, so their difference is less sure.", "r²SCAN": 39.0, "PBEsol": 39.0, "LAK": 39.0}, {"member": "O at the Σ9 (114)[1-10] symmetric tilt boundary of W (bcc), 2.35 per nm²", "note": "The clean boundary has 1.32 fΩ m² in r²SCAN. The methods differ by more than twofold on what the guest adds, so its size is unsettled. In r²SCAN and PBEsol and LAK and PBEsol+SOC this cell or the clean one lacks the second, refined self-consistent run, so their difference is less sure. In the transmission's longer slab r²SCAN leaves a force of 0.10 eV/Å on a relaxed atom.", "r²SCAN": 11.0, "PBEsol": 9.0, "LAK": 9.0, "PBEsol+SOC": 0.0}, {"member": "O at the Σ9 (221)[1-10] symmetric tilt boundary of Ir (fcc), 2.25 per nm²", "note": "The clean boundary has 0.634 fΩ m² in r²SCAN. In r²SCAN and PBEsol and LAK and PBEsol+SOC this cell or the clean one lacks the second, refined self-consistent run, so their difference is less sure.", "r²SCAN": 13.0, "PBEsol": 13.0, "LAK": 13.0, "PBEsol+SOC": 9.0}, {"member": "O at the Σ9 (221)[1-10] symmetric tilt boundary of Mo (bcc), 3.36 per nm²", "note": "The clean boundary has 0.893 fΩ m² in r²SCAN. In r²SCAN and PBEsol and LAK this cell or the clean one lacks the second, refined self-consistent run, so their difference is less sure. In the transmission's longer slab r²SCAN leaves a force of 0.12 eV/Å on a relaxed atom.", "r²SCAN": 23.0, "PBEsol": 22.0, "LAK": 26.0}, {"member": "O at the Σ9 (221)[1-10] symmetric tilt boundary of Rh (fcc), 2.31 per nm²", "note": "The clean boundary has 0.404 fΩ m² in r²SCAN. In r²SCAN and PBEsol and LAK this cell or the clean one lacks the second, refined self-consistent run, so their difference is less sure.", "r²SCAN": 12.0, "PBEsol": 11.0, "LAK": 14.0}, {"member": "O at the Σ9 (221)[1-10] symmetric tilt boundary of W (bcc), 1.11 per nm²", "note": "The clean boundary has 1.84 fΩ m² in r²SCAN. In r²SCAN and PBEsol and LAK and PBEsol+SOC this cell or the clean one lacks the second, refined self-consistent run, so their difference is less sure. In the transmission's longer slab r²SCAN leaves a force of 0.15 eV/Å on a relaxed atom.", "r²SCAN": 1.0, "PBEsol": 1.0, "LAK": -2.0, "PBEsol+SOC": 2.0}], "agreement": {"margin": 3.0, "all methods": {"on_each_member's_sign": {"agree": 95, "disagree": 1, "too_close_to_tell": 14}, "on_each_pair's_order": {"agree": 5419, "disagree": 78, "too_close_to_tell": 498}}, "PBEsol against r²SCAN": {"on_each_member's_sign": {"agree": 96, "disagree": 0, "too_close_to_tell": 14}, "on_each_pair's_order": {"agree": 5531, "disagree": 24, "too_close_to_tell": 440}, "mean_difference": -3.19, "mean_absolute_difference_as_percent_of_the_mean_size": 5.5, "mean_absolute_difference_in_changes_between_members_as_percent_of_their_mean_size": 6.1}, "LAK against r²SCAN": {"on_each_member's_sign": {"agree": 98, "disagree": 0, "too_close_to_tell": 12}, "on_each_pair's_order": {"agree": 5565, "disagree": 6, "too_close_to_tell": 424}, "mean_difference": 0.736, "mean_absolute_difference_as_percent_of_the_mean_size": 3.6, "mean_absolute_difference_in_changes_between_members_as_percent_of_their_mean_size": 3.9}, "PBEsol+SOC against r²SCAN": {"on_each_member's_sign": {"agree": 13, "disagree": 0, "too_close_to_tell": 5}, "on_each_pair's_order": {"agree": 132, "disagree": 2, "too_close_to_tell": 19}, "mean_difference": -7.06, "mean_absolute_difference_as_percent_of_the_mean_size": 26.3, "mean_absolute_difference_in_changes_between_members_as_percent_of_their_mean_size": 28.8}}}]}